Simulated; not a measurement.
{"series": "XPS shifts: added H atoms in amorphous InGaZnO₄ of low density (5.24 g/cm³)", "what_changes": "the site", "about": "These values are gathered from the members' own records, and the series may have further members that aren't given here. A pair of members is compared in the methods that have both. The methods disagree on it if two put it in opposite orders, each by more than any stated margin, and it's otherwise too close to tell if one is within that margin. Signs are counted likewise. A percentage is null where the mean size is within the margin. Agreement between methods doesn't show that they're right.", "quantities": [{"quantity": "the change from the perfect film in the mean initial-state shift of the O within 4 Å of the defect at charge −1, in eV", "methods_and_checks": ["Plane-wave PAW DFT in VASP 6.6.1, with the potentials In_d, Ga_d_GW, Zn, O and H, at 450 eV, in a periodic amorphous cell of about 72 metal atoms, made self-consistent at the one k-point (¼, ¼, ¼). Each run begins with a rough one in PBEsol, which in a charged cell gives a BRMIX warning, as it starts from neutral atoms. Every run is a single point at a structure that r²SCAN relaxed in our DFT code, in a cell that a learned potential had quenched. A defect's structure is a minimum from a search about one site. It needn't be the lowest there, nor its charge the stable one. The cell has one defect for about 100 O, and a uniform background cancels any charge. Its O are matched to the perfect film's by the least movement, which also names any vacant site, and a distance from the defect is from the nearest of that site and its H. r²SCAN and LAK are meta-GGAs, and HSE06 is a screened hybrid. A shift is a core electron's binding energy, as XPS sees it, less its element's mean in the perfect cell. An initial-state shift has no hole, and is that of the depth of r²SCAN's 1s level, for the metals too. A shift with the hole comes from the cost in total energy of taking an electron from one atom's O 1s, In 3d, Ga 2p or Zn 2p shell and out of the cell, while the valence electrons relax, without spin, and the atoms and the other core electrons are held. That cost less the 1s level's depth is set against its mean over eight O, or two atoms of that metal, drawn at random from the perfect cell, and the difference is added to the initial-state shift. A defect's cell is aligned with the perfect one on the levels of the half of the atoms that lie furthest from the defect. The atoms described are any hydroxyl's O, the nearest metal to any H on metal and, where electrons are trapped, the nearby metal or pair of metals whose spheres gain most s electrons in r²SCAN. Beside an H, those must also match the metals that hold the electrons in our DFT code. If that leaves no O or no metal, the most changed one is added, which is that within 4 Å whose 1s level the defect moves most, up or down. In, Ga and Zn count as bonded to O within 2.65, 2.35 and 2.5 Å, and to H within 2.45, 2.2 and 2.25, and H to O within 1.3. An initial-state shift can have the wrong sign beside a defect: in our first 450 or so defects, r²SCAN's hole added 0.4 to 1.0 eV at a hydroxyl, and took 0.3 to 1.0 eV from a metal with trapped electrons, 0.2 ± 0.1 from a hydride's metal and 0.1 ± 0.2 from an O beside a vacancy. Beside a charged defect that was alone, with no free carriers, the shifts would be roughly 0.2 eV higher for each positive charge and lower for each negative one, which can be 100% of them, and that isn't added. The few drawn atoms leave the zero of the shifts with a hole unsure by about 0.04 eV, or 8% of a shift of 0.5 eV. In five defects' cells, a cutoff of 600 eV or four k-points moved r²SCAN's shifts by at most 0.01 eV, or 2% of their mean size. Between gases, such shifts were within about 5% of those of PySCF with all electrons, though each metal had only two or three gases. No larger cell was tried, and no second code has repeated a film. Against hydroxyls' measured O 1s shifts in eight crystalline hydroxides and oxyhydroxides, r²SCAN's were 14% (0.16 eV) off on average, mostly too small, which passes our bar of 25%. LAK's and HSE06's were 12% off. In amorphous InGaZnO₄, ZnGa₂O₄ and ZnAl₂O₄, seven separations of O 1s from a metal's line, less the same in that metal's own oxide, were 92% (0.23 eV) off in r²SCAN, which misses that bar, though the sources themselves scatter by 0.1 to 0.3 eV. The shifts of metal–metal bonds in GaSe and InSe had the right sign and were 33% too small, but are too few for a test. No shift at a vacancy or a hydride was checked."], "members": [{"member": "cell 1, site 110", "note": "Its form leaves a lasting rearrangement of the film. Its form is of a sort that usually isn't the lowest at this charge.", "r²SCAN": 0.21}, {"member": "cell 1, site 125", "note": "Its form is of a sort that usually isn't the lowest at this charge.", "r²SCAN": -0.14}, {"member": "cell 1, site 128", "note": "Its form leaves a lasting rearrangement of the film. Its form is of a sort that usually isn't the lowest at this charge.", "r²SCAN": -0.08}, {"member": "cell 1, site 167", "note": "Its form is of a sort that usually isn't the lowest at this charge.", "r²SCAN": -0.11}, {"member": "cell 2, site 101", "note": "Its form is of a sort that usually isn't the lowest at this charge.", "r²SCAN": -0.11}, {"member": "cell 2, site 117", "note": "Its form is of a sort that usually isn't the lowest at this charge.", "r²SCAN": 0.04}, {"member": "cell 2, site 87", "note": "Its form is of a sort that usually isn't the lowest at this charge.", "r²SCAN": 0.09}, {"member": "cell 2, site 98", "note": "Its form is of a sort that usually isn't the lowest at this charge.", "r²SCAN": -0.27}, {"member": "cell 3, site 140", "note": "Its form leaves a lasting rearrangement of the film. Its form is of a sort that usually isn't the lowest at this charge.", "r²SCAN": -0.26}, {"member": "cell 3, site 144", "note": "Its form is of a sort that usually isn't the lowest at this charge.", "r²SCAN": -0.14}, {"member": "cell 3, site 156", "note": "Its form is of a sort that usually isn't the lowest at this charge.", "r²SCAN": -0.03}, {"member": "cell 3, site 79", "note": "Its form leaves a lasting rearrangement of the film. Its form is of a sort that usually isn't the lowest at this charge.", "r²SCAN": -0.08}, {"member": "cell 4, site 124", "note": "Its form leaves a lasting rearrangement of the film. Its form is of a sort that usually isn't the lowest at this charge.", "r²SCAN": -0.1}, {"member": "cell 4, site 157", "note": "Its form is of a sort that usually isn't the lowest at this charge.", "r²SCAN": -0.14}, {"member": "cell 4, site 93", "note": "Its form leaves a lasting rearrangement of the film. Its form is of a sort that usually isn't the lowest at this charge.", "r²SCAN": -0.16}, {"member": "cell 4, site 95", "note": "Its form is of a sort that usually isn't the lowest at this charge.", "r²SCAN": -0.23}, {"member": "cell 5, site 109", "note": "Its form is of a sort that usually isn't the lowest at this charge.", "r²SCAN": -0.15}, {"member": "cell 5, site 151", "note": "Its form is of a sort that usually isn't the lowest at this charge.", "r²SCAN": -0.25}, {"member": "cell 5, site 92", "note": "Its form is of a sort that usually isn't the lowest at this charge.", "r²SCAN": -0.22}, {"member": "cell 5, site 98", "note": "Its form is of a sort that usually isn't the lowest at this charge.", "r²SCAN": -0.16}, {"member": "cell 6, site 143", "note": "Its form is of a sort that usually isn't the lowest at this charge.", "r²SCAN": -0.01}, {"member": "cell 6, site 159", "note": "Its form is of a sort that usually isn't the lowest at this charge.", "r²SCAN": -0.08}, {"member": "cell 6, site 162", "note": "Its form is of a sort that usually isn't the lowest at this charge.", "r²SCAN": -0.09}, {"member": "cell 6, site 94", "note": "Its form is of a sort that usually isn't the lowest at this charge.", "r²SCAN": -0.19}, {"member": "cell 7, site 102", "note": "Its form leaves a lasting rearrangement of the film. Its form is of a sort that usually isn't the lowest at this charge. Its form relaxes to another structure in HSE06.", "r²SCAN": 0.02}, {"member": "cell 7, site 142", "note": "Its form leaves a lasting rearrangement of the film. Its form is of a sort that usually isn't the lowest at this charge.", "r²SCAN": -0.04}, {"member": "cell 7, site 163", "note": "Its form is of a sort that usually isn't the lowest at this charge.", "r²SCAN": -0.27}, {"member": "cell 7, site 77", "note": "Its form leaves a lasting rearrangement of the film. Its form is of a sort that usually isn't the lowest at this charge.", "r²SCAN": -0.06}, {"member": "cell 8, site 117", "note": "Its form is of a sort that usually isn't the lowest at this charge.", "r²SCAN": -0.19}, {"member": "cell 8, site 141", "note": "Its form is of a sort that usually isn't the lowest at this charge.", "r²SCAN": -0.21}, {"member": "cell 8, site 75", "note": "Its form is of a sort that usually isn't the lowest at this charge.", "r²SCAN": -0.05}, {"member": "cell 8, site 78", "note": "Its form is of a sort that usually isn't the lowest at this charge.", "r²SCAN": -0.15}]}, {"quantity": "the change from the perfect film in the number of the cell's O with an initial-state shift of over +0.8 eV at charge −1", "methods_and_checks": ["Plane-wave PAW DFT in VASP 6.6.1, with the potentials In_d, Ga_d_GW, Zn, O and H, at 450 eV, in a periodic amorphous cell of about 72 metal atoms, made self-consistent at the one k-point (¼, ¼, ¼). Each run begins with a rough one in PBEsol, which in a charged cell gives a BRMIX warning, as it starts from neutral atoms. Every run is a single point at a structure that r²SCAN relaxed in our DFT code, in a cell that a learned potential had quenched. A defect's structure is a minimum from a search about one site. It needn't be the lowest there, nor its charge the stable one. The cell has one defect for about 100 O, and a uniform background cancels any charge. Its O are matched to the perfect film's by the least movement, which also names any vacant site, and a distance from the defect is from the nearest of that site and its H. r²SCAN and LAK are meta-GGAs, and HSE06 is a screened hybrid. A shift is a core electron's binding energy, as XPS sees it, less its element's mean in the perfect cell. An initial-state shift has no hole, and is that of the depth of r²SCAN's 1s level, for the metals too. A shift with the hole comes from the cost in total energy of taking an electron from one atom's O 1s, In 3d, Ga 2p or Zn 2p shell and out of the cell, while the valence electrons relax, without spin, and the atoms and the other core electrons are held. That cost less the 1s level's depth is set against its mean over eight O, or two atoms of that metal, drawn at random from the perfect cell, and the difference is added to the initial-state shift. A defect's cell is aligned with the perfect one on the levels of the half of the atoms that lie furthest from the defect. The atoms described are any hydroxyl's O, the nearest metal to any H on metal and, where electrons are trapped, the nearby metal or pair of metals whose spheres gain most s electrons in r²SCAN. Beside an H, those must also match the metals that hold the electrons in our DFT code. If that leaves no O or no metal, the most changed one is added, which is that within 4 Å whose 1s level the defect moves most, up or down. In, Ga and Zn count as bonded to O within 2.65, 2.35 and 2.5 Å, and to H within 2.45, 2.2 and 2.25, and H to O within 1.3. An initial-state shift can have the wrong sign beside a defect: in our first 450 or so defects, r²SCAN's hole added 0.4 to 1.0 eV at a hydroxyl, and took 0.3 to 1.0 eV from a metal with trapped electrons, 0.2 ± 0.1 from a hydride's metal and 0.1 ± 0.2 from an O beside a vacancy. Beside a charged defect that was alone, with no free carriers, the shifts would be roughly 0.2 eV higher for each positive charge and lower for each negative one, which can be 100% of them, and that isn't added. The few drawn atoms leave the zero of the shifts with a hole unsure by about 0.04 eV, or 8% of a shift of 0.5 eV. In five defects' cells, a cutoff of 600 eV or four k-points moved r²SCAN's shifts by at most 0.01 eV, or 2% of their mean size. Between gases, such shifts were within about 5% of those of PySCF with all electrons, though each metal had only two or three gases. No larger cell was tried, and no second code has repeated a film. Against hydroxyls' measured O 1s shifts in eight crystalline hydroxides and oxyhydroxides, r²SCAN's were 14% (0.16 eV) off on average, mostly too small, which passes our bar of 25%. LAK's and HSE06's were 12% off. In amorphous InGaZnO₄, ZnGa₂O₄ and ZnAl₂O₄, seven separations of O 1s from a metal's line, less the same in that metal's own oxide, were 92% (0.23 eV) off in r²SCAN, which misses that bar, though the sources themselves scatter by 0.1 to 0.3 eV. The shifts of metal–metal bonds in GaSe and InSe had the right sign and were 33% too small, but are too few for a test. No shift at a vacancy or a hydride was checked."], "members": [{"member": "cell 1, site 110", "note": "Its form leaves a lasting rearrangement of the film. Its form is of a sort that usually isn't the lowest at this charge.", "r²SCAN": 1.0}, {"member": "cell 1, site 125", "note": "Its form is of a sort that usually isn't the lowest at this charge.", "r²SCAN": 0.0}, {"member": "cell 1, site 128", "note": "Its form leaves a lasting rearrangement of the film. Its form is of a sort that usually isn't the lowest at this charge.", "r²SCAN": 0.0}, {"member": "cell 1, site 167", "note": "Its form is of a sort that usually isn't the lowest at this charge.", "r²SCAN": 0.0}, {"member": "cell 2, site 101", "note": "Its form is of a sort that usually isn't the lowest at this charge.", "r²SCAN": 0.0}, {"member": "cell 2, site 117", "note": "Its form is of a sort that usually isn't the lowest at this charge.", "r²SCAN": 0.0}, {"member": "cell 2, site 87", "note": "Its form is of a sort that usually isn't the lowest at this charge.", "r²SCAN": 1.0}, {"member": "cell 2, site 98", "note": "Its form is of a sort that usually isn't the lowest at this charge.", "r²SCAN": 0.0}, {"member": "cell 3, site 140", "note": "Its form leaves a lasting rearrangement of the film. Its form is of a sort that usually isn't the lowest at this charge.", "r²SCAN": 2.0}, {"member": "cell 3, site 144", "note": "Its form is of a sort that usually isn't the lowest at this charge.", "r²SCAN": -1.0}, {"member": "cell 3, site 156", "note": "Its form is of a sort that usually isn't the lowest at this charge.", "r²SCAN": 2.0}, {"member": "cell 3, site 79", "note": "Its form leaves a lasting rearrangement of the film. Its form is of a sort that usually isn't the lowest at this charge.", "r²SCAN": -1.0}, {"member": "cell 4, site 124", "note": "Its form leaves a lasting rearrangement of the film. Its form is of a sort that usually isn't the lowest at this charge.", "r²SCAN": 2.0}, {"member": "cell 4, site 157", "note": "Its form is of a sort that usually isn't the lowest at this charge.", "r²SCAN": 0.0}, {"member": "cell 4, site 93", "note": "Its form leaves a lasting rearrangement of the film. Its form is of a sort that usually isn't the lowest at this charge.", "r²SCAN": 0.0}, {"member": "cell 4, site 95", "note": "Its form is of a sort that usually isn't the lowest at this charge.", "r²SCAN": 0.0}, {"member": "cell 5, site 109", "note": "Its form is of a sort that usually isn't the lowest at this charge.", "r²SCAN": 1.0}, {"member": "cell 5, site 151", "note": "Its form is of a sort that usually isn't the lowest at this charge.", "r²SCAN": 0.0}, {"member": "cell 5, site 92", "note": "Its form is of a sort that usually isn't the lowest at this charge.", "r²SCAN": -1.0}, {"member": "cell 5, site 98", "note": "Its form is of a sort that usually isn't the lowest at this charge.", "r²SCAN": 1.0}, {"member": "cell 6, site 143", "note": "Its form is of a sort that usually isn't the lowest at this charge.", "r²SCAN": 0.0}, {"member": "cell 6, site 159", "note": "Its form is of a sort that usually isn't the lowest at this charge.", "r²SCAN": -1.0}, {"member": "cell 6, site 162", "note": "Its form is of a sort that usually isn't the lowest at this charge.", "r²SCAN": -1.0}, {"member": "cell 6, site 94", "note": "Its form is of a sort that usually isn't the lowest at this charge.", "r²SCAN": -2.0}, {"member": "cell 7, site 102", "note": "Its form leaves a lasting rearrangement of the film. Its form is of a sort that usually isn't the lowest at this charge. Its form relaxes to another structure in HSE06.", "r²SCAN": 1.0}, {"member": "cell 7, site 142", "note": "Its form leaves a lasting rearrangement of the film. Its form is of a sort that usually isn't the lowest at this charge.", "r²SCAN": 1.0}, {"member": "cell 7, site 163", "note": "Its form is of a sort that usually isn't the lowest at this charge.", "r²SCAN": 1.0}, {"member": "cell 7, site 77", "note": "Its form leaves a lasting rearrangement of the film. Its form is of a sort that usually isn't the lowest at this charge.", "r²SCAN": 0.0}, {"member": "cell 8, site 117", "note": "Its form is of a sort that usually isn't the lowest at this charge.", "r²SCAN": 0.0}, {"member": "cell 8, site 141", "note": "Its form is of a sort that usually isn't the lowest at this charge.", "r²SCAN": 1.0}, {"member": "cell 8, site 75", "note": "Its form is of a sort that usually isn't the lowest at this charge.", "r²SCAN": 0.0}, {"member": "cell 8, site 78", "note": "Its form is of a sort that usually isn't the lowest at this charge.", "r²SCAN": 1.0}]}, {"quantity": "the change from the perfect film in the mean initial-state shift of the O other than a hydroxyl's within 4 Å of the defect at charge −1 (with two electrons trapped on metals), in eV", "methods_and_checks": ["Plane-wave PAW DFT in VASP 6.6.1, with the potentials In_d, Ga_d_GW, Zn, O and H, at 450 eV, in a periodic amorphous cell of about 72 metal atoms, made self-consistent at the one k-point (¼, ¼, ¼). Each run begins with a rough one in PBEsol, which in a charged cell gives a BRMIX warning, as it starts from neutral atoms. Every run is a single point at a structure that r²SCAN relaxed in our DFT code, in a cell that a learned potential had quenched. A defect's structure is a minimum from a search about one site. It needn't be the lowest there, nor its charge the stable one. The cell has one defect for about 100 O, and a uniform background cancels any charge. Its O are matched to the perfect film's by the least movement, which also names any vacant site, and a distance from the defect is from the nearest of that site and its H. r²SCAN and LAK are meta-GGAs, and HSE06 is a screened hybrid. A shift is a core electron's binding energy, as XPS sees it, less its element's mean in the perfect cell. An initial-state shift has no hole, and is that of the depth of r²SCAN's 1s level, for the metals too. A shift with the hole comes from the cost in total energy of taking an electron from one atom's O 1s, In 3d, Ga 2p or Zn 2p shell and out of the cell, while the valence electrons relax, without spin, and the atoms and the other core electrons are held. That cost less the 1s level's depth is set against its mean over eight O, or two atoms of that metal, drawn at random from the perfect cell, and the difference is added to the initial-state shift. A defect's cell is aligned with the perfect one on the levels of the half of the atoms that lie furthest from the defect. The atoms described are any hydroxyl's O, the nearest metal to any H on metal and, where electrons are trapped, the nearby metal or pair of metals whose spheres gain most s electrons in r²SCAN. Beside an H, those must also match the metals that hold the electrons in our DFT code. If that leaves no O or no metal, the most changed one is added, which is that within 4 Å whose 1s level the defect moves most, up or down. In, Ga and Zn count as bonded to O within 2.65, 2.35 and 2.5 Å, and to H within 2.45, 2.2 and 2.25, and H to O within 1.3. An initial-state shift can have the wrong sign beside a defect: in our first 450 or so defects, r²SCAN's hole added 0.4 to 1.0 eV at a hydroxyl, and took 0.3 to 1.0 eV from a metal with trapped electrons, 0.2 ± 0.1 from a hydride's metal and 0.1 ± 0.2 from an O beside a vacancy. Beside a charged defect that was alone, with no free carriers, the shifts would be roughly 0.2 eV higher for each positive charge and lower for each negative one, which can be 100% of them, and that isn't added. The few drawn atoms leave the zero of the shifts with a hole unsure by about 0.04 eV, or 8% of a shift of 0.5 eV. In five defects' cells, a cutoff of 600 eV or four k-points moved r²SCAN's shifts by at most 0.01 eV, or 2% of their mean size. Between gases, such shifts were within about 5% of those of PySCF with all electrons, though each metal had only two or three gases. No larger cell was tried, and no second code has repeated a film. Against hydroxyls' measured O 1s shifts in eight crystalline hydroxides and oxyhydroxides, r²SCAN's were 14% (0.16 eV) off on average, mostly too small, which passes our bar of 25%. LAK's and HSE06's were 12% off. In amorphous InGaZnO₄, ZnGa₂O₄ and ZnAl₂O₄, seven separations of O 1s from a metal's line, less the same in that metal's own oxide, were 92% (0.23 eV) off in r²SCAN, which misses that bar, though the sources themselves scatter by 0.1 to 0.3 eV. The shifts of metal–metal bonds in GaSe and InSe had the right sign and were 33% too small, but are too few for a test. No shift at a vacancy or a hydride was checked."], "members": [{"member": "cell 1, site 110", "note": "Its form is shallow in r²SCAN, and may ionise in a larger cell. Its form leaves a lasting rearrangement of the film. Its form lies over another that a wider search found at its site. Its form is of a sort that in HSE06 is almost never as stable as charge +1, except in Ga-rich films with no In.", "r²SCAN": -0.09}, {"member": "cell 1, site 125", "note": "Its form leaves a lasting rearrangement of the film. Its form lies over another that a wider search found at its site. Its form is of a sort that in HSE06 is almost never as stable as charge +1, except in Ga-rich films with no In.", "r²SCAN": -0.14}, {"member": "cell 1, site 125, from a search of the whole cell", "note": "Its form is of a sort that in HSE06 is almost never as stable as charge +1, except in Ga-rich films with no In. Its form relaxes to another structure in HSE06.", "r²SCAN": -0.11}, {"member": "cell 1, site 128", "note": "Its form is of a sort that in HSE06 is almost never as stable as charge +1, except in Ga-rich films with no In.", "r²SCAN": 0.07}, {"member": "cell 1, site 167", "note": "Its form leaves a lasting rearrangement of the film. Its form is of a sort that in HSE06 is almost never as stable as charge +1, except in Ga-rich films with no In.", "r²SCAN": -0.2}, {"member": "cell 2, site 101", "note": "Its form is shallow in r²SCAN, and may ionise in a larger cell. Its form is of a sort that in HSE06 is almost never as stable as charge +1, except in Ga-rich films with no In. Its form relaxes to another structure in HSE06.", "r²SCAN": -0.21}, {"member": "cell 2, site 117", "note": "Its form leaves a lasting rearrangement of the film. Its form is of a sort that in HSE06 is almost never as stable as charge +1, except in Ga-rich films with no In.", "r²SCAN": 0.06}, {"member": "cell 2, site 87", "note": "Its form is of a sort that in HSE06 is almost never as stable as charge +1, except in Ga-rich films with no In.", "r²SCAN": -0.01}, {"member": "cell 2, site 98", "note": "Its form leaves a lasting rearrangement of the film. Its form is of a sort that in HSE06 is almost never as stable as charge +1, except in Ga-rich films with no In.", "r²SCAN": -0.06}, {"member": "cell 3, site 140", "note": "Its form leaves a lasting rearrangement of the film. Its form is of a sort that in HSE06 is almost never as stable as charge +1, except in Ga-rich films with no In.", "r²SCAN": -0.06}, {"member": "cell 3, site 144", "note": "Its form is of a sort that in HSE06 is almost never as stable as charge +1, except in Ga-rich films with no In.", "r²SCAN": 0.02}, {"member": "cell 3, site 156", "note": "Its form is of a sort that in HSE06 is almost never as stable as charge +1, except in Ga-rich films with no In.", "r²SCAN": -0.03}, {"member": "cell 3, site 79", "note": "Its form leaves a lasting rearrangement of the film. Its form is of a sort that in HSE06 is almost never as stable as charge +1, except in Ga-rich films with no In.", "r²SCAN": 0.01}, {"member": "cell 4, site 124", "note": "Its form leaves a lasting rearrangement of the film. Its form is of a sort that in HSE06 is almost never as stable as charge +1, except in Ga-rich films with no In.", "r²SCAN": -0.1}, {"member": "cell 4, site 157", "note": "Its form is shallow in r²SCAN, and may ionise in a larger cell. Its form leaves a lasting rearrangement of the film. Its form is of a sort that in HSE06 is almost never as stable as charge +1, except in Ga-rich films with no In.", "r²SCAN": -0.12}, {"member": "cell 4, site 93", "note": "Its form leaves a lasting rearrangement of the film. Its form is of a sort that in HSE06 is almost never as stable as charge +1, except in Ga-rich films with no In.", "r²SCAN": -0.23}, {"member": "cell 4, site 95", "note": "Its form is shallow in r²SCAN, and may ionise in a larger cell. Its form leaves a lasting rearrangement of the film. Its form is of a sort that in HSE06 is almost never as stable as charge +1, except in Ga-rich films with no In.", "r²SCAN": -0.26}, {"member": "cell 5, site 109", "note": "Its form is of a sort that in HSE06 is almost never as stable as charge +1, except in Ga-rich films with no In.", "r²SCAN": 0.06}, {"member": "cell 5, site 151", "note": "Its form is shallow in r²SCAN, and may ionise in a larger cell. Its form lies over another that a wider search found at its site. Its form is of a sort that in HSE06 is almost never as stable as charge +1, except in Ga-rich films with no In.", "r²SCAN": -0.1}, {"member": "cell 5, site 92", "note": "Its form is of a sort that in HSE06 is almost never as stable as charge +1, except in Ga-rich films with no In.", "r²SCAN": -0.01}, {"member": "cell 5, site 98", "note": "Its form leaves a lasting rearrangement of the film. Its form is of a sort that in HSE06 is almost never as stable as charge +1, except in Ga-rich films with no In.", "r²SCAN": -0.01}, {"member": "cell 6, site 143", "note": "Its form leaves a lasting rearrangement of the film. Its form is of a sort that in HSE06 is almost never as stable as charge +1, except in Ga-rich films with no In.", "r²SCAN": -0.03}, {"member": "cell 6, site 159", "note": "Its form leaves a lasting rearrangement of the film. Its form is of a sort that in HSE06 is almost never as stable as charge +1, except in Ga-rich films with no In.", "r²SCAN": -0.08}, {"member": "cell 6, site 162", "note": "Its form is shallow in r²SCAN, and may ionise in a larger cell. Its form lies over another that a wider search found at its site. Its form is of a sort that in HSE06 is almost never as stable as charge +1, except in Ga-rich films with no In.", "r²SCAN": -0.23}, {"member": "cell 6, site 162, from a search of the whole cell", "note": "Its form leaves a lasting rearrangement of the film. Its form is of a sort that in HSE06 is almost never as stable as charge +1, except in Ga-rich films with no In.", "r²SCAN": 0.06}, {"member": "cell 6, site 94", "note": "Its form is of a sort that in HSE06 is almost never as stable as charge +1, except in Ga-rich films with no In.", "r²SCAN": -0.19}, {"member": "cell 7, site 102", "note": "Its form leaves a lasting rearrangement of the film. Its form is of a sort that in HSE06 is almost never as stable as charge +1, except in Ga-rich films with no In.", "r²SCAN": -0.3}, {"member": "cell 7, site 142", "note": "Its form leaves a lasting rearrangement of the film. Its form is of a sort that in HSE06 is almost never as stable as charge +1, except in Ga-rich films with no In.", "r²SCAN": -0.06}, {"member": "cell 7, site 163", "note": "Its form leaves a lasting rearrangement of the film. Its form is of a sort that in HSE06 is almost never as stable as charge +1, except in Ga-rich films with no In.", "r²SCAN": -0.03}, {"member": "cell 7, site 77", "note": "Its form is shallow in r²SCAN, and may ionise in a larger cell. Its form leaves a lasting rearrangement of the film. Its form is of a sort that in HSE06 is almost never as stable as charge +1, except in Ga-rich films with no In.", "r²SCAN": -0.09}, {"member": "cell 8, site 117", "note": "Its form leaves a lasting rearrangement of the film. Its form is of a sort that in HSE06 is almost never as stable as charge +1, except in Ga-rich films with no In.", "r²SCAN": -0.23}, {"member": "cell 8, site 141", "note": "Its form leaves a lasting rearrangement of the film. Its form is of a sort that in HSE06 is almost never as stable as charge +1, except in Ga-rich films with no In.", "r²SCAN": 0.01}, {"member": "cell 8, site 75", "note": "Its form leaves a lasting rearrangement of the film. Its form is of a sort that in HSE06 is almost never as stable as charge +1, except in Ga-rich films with no In.", "r²SCAN": -0.24}, {"member": "cell 8, site 78", "note": "Its form is shallow in r²SCAN, and may ionise in a larger cell. Its form leaves a lasting rearrangement of the film. Its form is of a sort that in HSE06 is almost never as stable as charge +1, except in Ga-rich films with no In.", "r²SCAN": -0.22}]}, {"quantity": "the change from the perfect film in the number of the cell's O other than a hydroxyl's with an initial-state shift of over +0.8 eV at charge −1 (with two electrons trapped on metals)", "methods_and_checks": ["Plane-wave PAW DFT in VASP 6.6.1, with the potentials In_d, Ga_d_GW, Zn, O and H, at 450 eV, in a periodic amorphous cell of about 72 metal atoms, made self-consistent at the one k-point (¼, ¼, ¼). Each run begins with a rough one in PBEsol, which in a charged cell gives a BRMIX warning, as it starts from neutral atoms. Every run is a single point at a structure that r²SCAN relaxed in our DFT code, in a cell that a learned potential had quenched. A defect's structure is a minimum from a search about one site. It needn't be the lowest there, nor its charge the stable one. The cell has one defect for about 100 O, and a uniform background cancels any charge. Its O are matched to the perfect film's by the least movement, which also names any vacant site, and a distance from the defect is from the nearest of that site and its H. r²SCAN and LAK are meta-GGAs, and HSE06 is a screened hybrid. A shift is a core electron's binding energy, as XPS sees it, less its element's mean in the perfect cell. An initial-state shift has no hole, and is that of the depth of r²SCAN's 1s level, for the metals too. A shift with the hole comes from the cost in total energy of taking an electron from one atom's O 1s, In 3d, Ga 2p or Zn 2p shell and out of the cell, while the valence electrons relax, without spin, and the atoms and the other core electrons are held. That cost less the 1s level's depth is set against its mean over eight O, or two atoms of that metal, drawn at random from the perfect cell, and the difference is added to the initial-state shift. A defect's cell is aligned with the perfect one on the levels of the half of the atoms that lie furthest from the defect. The atoms described are any hydroxyl's O, the nearest metal to any H on metal and, where electrons are trapped, the nearby metal or pair of metals whose spheres gain most s electrons in r²SCAN. Beside an H, those must also match the metals that hold the electrons in our DFT code. If that leaves no O or no metal, the most changed one is added, which is that within 4 Å whose 1s level the defect moves most, up or down. In, Ga and Zn count as bonded to O within 2.65, 2.35 and 2.5 Å, and to H within 2.45, 2.2 and 2.25, and H to O within 1.3. An initial-state shift can have the wrong sign beside a defect: in our first 450 or so defects, r²SCAN's hole added 0.4 to 1.0 eV at a hydroxyl, and took 0.3 to 1.0 eV from a metal with trapped electrons, 0.2 ± 0.1 from a hydride's metal and 0.1 ± 0.2 from an O beside a vacancy. Beside a charged defect that was alone, with no free carriers, the shifts would be roughly 0.2 eV higher for each positive charge and lower for each negative one, which can be 100% of them, and that isn't added. The few drawn atoms leave the zero of the shifts with a hole unsure by about 0.04 eV, or 8% of a shift of 0.5 eV. In five defects' cells, a cutoff of 600 eV or four k-points moved r²SCAN's shifts by at most 0.01 eV, or 2% of their mean size. Between gases, such shifts were within about 5% of those of PySCF with all electrons, though each metal had only two or three gases. No larger cell was tried, and no second code has repeated a film. Against hydroxyls' measured O 1s shifts in eight crystalline hydroxides and oxyhydroxides, r²SCAN's were 14% (0.16 eV) off on average, mostly too small, which passes our bar of 25%. LAK's and HSE06's were 12% off. In amorphous InGaZnO₄, ZnGa₂O₄ and ZnAl₂O₄, seven separations of O 1s from a metal's line, less the same in that metal's own oxide, were 92% (0.23 eV) off in r²SCAN, which misses that bar, though the sources themselves scatter by 0.1 to 0.3 eV. The shifts of metal–metal bonds in GaSe and InSe had the right sign and were 33% too small, but are too few for a test. No shift at a vacancy or a hydride was checked."], "members": [{"member": "cell 1, site 110", "note": "Its form is shallow in r²SCAN, and may ionise in a larger cell. Its form leaves a lasting rearrangement of the film. Its form lies over another that a wider search found at its site. Its form is of a sort that in HSE06 is almost never as stable as charge +1, except in Ga-rich films with no In.", "r²SCAN": 0.0}, {"member": "cell 1, site 125", "note": "Its form leaves a lasting rearrangement of the film. Its form lies over another that a wider search found at its site. Its form is of a sort that in HSE06 is almost never as stable as charge +1, except in Ga-rich films with no In.", "r²SCAN": 0.0}, {"member": "cell 1, site 125, from a search of the whole cell", "note": "Its form is of a sort that in HSE06 is almost never as stable as charge +1, except in Ga-rich films with no In. Its form relaxes to another structure in HSE06.", "r²SCAN": 0.0}, {"member": "cell 1, site 128", "note": "Its form is of a sort that in HSE06 is almost never as stable as charge +1, except in Ga-rich films with no In.", "r²SCAN": 0.0}, {"member": "cell 1, site 167", "note": "Its form leaves a lasting rearrangement of the film. Its form is of a sort that in HSE06 is almost never as stable as charge +1, except in Ga-rich films with no In.", "r²SCAN": 0.0}, {"member": "cell 2, site 101", "note": "Its form is shallow in r²SCAN, and may ionise in a larger cell. Its form is of a sort that in HSE06 is almost never as stable as charge +1, except in Ga-rich films with no In. Its form relaxes to another structure in HSE06.", "r²SCAN": 1.0}, {"member": "cell 2, site 117", "note": "Its form leaves a lasting rearrangement of the film. Its form is of a sort that in HSE06 is almost never as stable as charge +1, except in Ga-rich films with no In.", "r²SCAN": -1.0}, {"member": "cell 2, site 87", "note": "Its form is of a sort that in HSE06 is almost never as stable as charge +1, except in Ga-rich films with no In.", "r²SCAN": -1.0}, {"member": "cell 2, site 98", "note": "Its form leaves a lasting rearrangement of the film. Its form is of a sort that in HSE06 is almost never as stable as charge +1, except in Ga-rich films with no In.", "r²SCAN": 0.0}, {"member": "cell 3, site 140", "note": "Its form leaves a lasting rearrangement of the film. Its form is of a sort that in HSE06 is almost never as stable as charge +1, except in Ga-rich films with no In.", "r²SCAN": 1.0}, {"member": "cell 3, site 144", "note": "Its form is of a sort that in HSE06 is almost never as stable as charge +1, except in Ga-rich films with no In.", "r²SCAN": -2.0}, {"member": "cell 3, site 156", "note": "Its form is of a sort that in HSE06 is almost never as stable as charge +1, except in Ga-rich films with no In.", "r²SCAN": -3.0}, {"member": "cell 3, site 79", "note": "Its form leaves a lasting rearrangement of the film. Its form is of a sort that in HSE06 is almost never as stable as charge +1, except in Ga-rich films with no In.", "r²SCAN": -2.0}, {"member": "cell 4, site 124", "note": "Its form leaves a lasting rearrangement of the film. Its form is of a sort that in HSE06 is almost never as stable as charge +1, except in Ga-rich films with no In.", "r²SCAN": 0.0}, {"member": "cell 4, site 157", "note": "Its form is shallow in r²SCAN, and may ionise in a larger cell. Its form leaves a lasting rearrangement of the film. Its form is of a sort that in HSE06 is almost never as stable as charge +1, except in Ga-rich films with no In.", "r²SCAN": 1.0}, {"member": "cell 4, site 93", "note": "Its form leaves a lasting rearrangement of the film. Its form is of a sort that in HSE06 is almost never as stable as charge +1, except in Ga-rich films with no In.", "r²SCAN": 0.0}, {"member": "cell 4, site 95", "note": "Its form is shallow in r²SCAN, and may ionise in a larger cell. Its form leaves a lasting rearrangement of the film. Its form is of a sort that in HSE06 is almost never as stable as charge +1, except in Ga-rich films with no In.", "r²SCAN": 1.0}, {"member": "cell 5, site 109", "note": "Its form is of a sort that in HSE06 is almost never as stable as charge +1, except in Ga-rich films with no In.", "r²SCAN": 0.0}, {"member": "cell 5, site 151", "note": "Its form is shallow in r²SCAN, and may ionise in a larger cell. Its form lies over another that a wider search found at its site. Its form is of a sort that in HSE06 is almost never as stable as charge +1, except in Ga-rich films with no In.", "r²SCAN": 0.0}, {"member": "cell 5, site 92", "note": "Its form is of a sort that in HSE06 is almost never as stable as charge +1, except in Ga-rich films with no In.", "r²SCAN": -1.0}, {"member": "cell 5, site 98", "note": "Its form leaves a lasting rearrangement of the film. Its form is of a sort that in HSE06 is almost never as stable as charge +1, except in Ga-rich films with no In.", "r²SCAN": 0.0}, {"member": "cell 6, site 143", "note": "Its form leaves a lasting rearrangement of the film. Its form is of a sort that in HSE06 is almost never as stable as charge +1, except in Ga-rich films with no In.", "r²SCAN": -3.0}, {"member": "cell 6, site 159", "note": "Its form leaves a lasting rearrangement of the film. Its form is of a sort that in HSE06 is almost never as stable as charge +1, except in Ga-rich films with no In.", "r²SCAN": -2.0}, {"member": "cell 6, site 162", "note": "Its form is shallow in r²SCAN, and may ionise in a larger cell. Its form lies over another that a wider search found at its site. Its form is of a sort that in HSE06 is almost never as stable as charge +1, except in Ga-rich films with no In.", "r²SCAN": -1.0}, {"member": "cell 6, site 162, from a search of the whole cell", "note": "Its form leaves a lasting rearrangement of the film. Its form is of a sort that in HSE06 is almost never as stable as charge +1, except in Ga-rich films with no In.", "r²SCAN": 0.0}, {"member": "cell 6, site 94", "note": "Its form is of a sort that in HSE06 is almost never as stable as charge +1, except in Ga-rich films with no In.", "r²SCAN": -1.0}, {"member": "cell 7, site 102", "note": "Its form leaves a lasting rearrangement of the film. Its form is of a sort that in HSE06 is almost never as stable as charge +1, except in Ga-rich films with no In.", "r²SCAN": 1.0}, {"member": "cell 7, site 142", "note": "Its form leaves a lasting rearrangement of the film. Its form is of a sort that in HSE06 is almost never as stable as charge +1, except in Ga-rich films with no In.", "r²SCAN": 1.0}, {"member": "cell 7, site 163", "note": "Its form leaves a lasting rearrangement of the film. Its form is of a sort that in HSE06 is almost never as stable as charge +1, except in Ga-rich films with no In.", "r²SCAN": 0.0}, {"member": "cell 7, site 77", "note": "Its form is shallow in r²SCAN, and may ionise in a larger cell. Its form leaves a lasting rearrangement of the film. Its form is of a sort that in HSE06 is almost never as stable as charge +1, except in Ga-rich films with no In.", "r²SCAN": 1.0}, {"member": "cell 8, site 117", "note": "Its form leaves a lasting rearrangement of the film. Its form is of a sort that in HSE06 is almost never as stable as charge +1, except in Ga-rich films with no In.", "r²SCAN": 0.0}, {"member": "cell 8, site 141", "note": "Its form leaves a lasting rearrangement of the film. Its form is of a sort that in HSE06 is almost never as stable as charge +1, except in Ga-rich films with no In.", "r²SCAN": 2.0}, {"member": "cell 8, site 75", "note": "Its form leaves a lasting rearrangement of the film. Its form is of a sort that in HSE06 is almost never as stable as charge +1, except in Ga-rich films with no In.", "r²SCAN": 0.0}, {"member": "cell 8, site 78", "note": "Its form is shallow in r²SCAN, and may ionise in a larger cell. Its form leaves a lasting rearrangement of the film. Its form is of a sort that in HSE06 is almost never as stable as charge +1, except in Ga-rich films with no In.", "r²SCAN": 0.0}]}, {"quantity": "the change from the perfect film in the mean initial-state shift of the O other than a hydroxyl's within 4 Å of the defect at charge +1, in eV", "methods_and_checks": ["Plane-wave PAW DFT in VASP 6.6.1, with the potentials In_d, Ga_d_GW, Zn, O and H, at 450 eV, in a periodic amorphous cell of about 72 metal atoms, made self-consistent at the one k-point (¼, ¼, ¼). Each run begins with a rough one in PBEsol, which in a charged cell gives a BRMIX warning, as it starts from neutral atoms. Every run is a single point at a structure that r²SCAN relaxed in our DFT code, in a cell that a learned potential had quenched. A defect's structure is a minimum from a search about one site. It needn't be the lowest there, nor its charge the stable one. The cell has one defect for about 100 O, and a uniform background cancels any charge. Its O are matched to the perfect film's by the least movement, which also names any vacant site, and a distance from the defect is from the nearest of that site and its H. r²SCAN and LAK are meta-GGAs, and HSE06 is a screened hybrid. A shift is a core electron's binding energy, as XPS sees it, less its element's mean in the perfect cell. An initial-state shift has no hole, and is that of the depth of r²SCAN's 1s level, for the metals too. A shift with the hole comes from the cost in total energy of taking an electron from one atom's O 1s, In 3d, Ga 2p or Zn 2p shell and out of the cell, while the valence electrons relax, without spin, and the atoms and the other core electrons are held. That cost less the 1s level's depth is set against its mean over eight O, or two atoms of that metal, drawn at random from the perfect cell, and the difference is added to the initial-state shift. A defect's cell is aligned with the perfect one on the levels of the half of the atoms that lie furthest from the defect. The atoms described are any hydroxyl's O, the nearest metal to any H on metal and, where electrons are trapped, the nearby metal or pair of metals whose spheres gain most s electrons in r²SCAN. Beside an H, those must also match the metals that hold the electrons in our DFT code. If that leaves no O or no metal, the most changed one is added, which is that within 4 Å whose 1s level the defect moves most, up or down. In, Ga and Zn count as bonded to O within 2.65, 2.35 and 2.5 Å, and to H within 2.45, 2.2 and 2.25, and H to O within 1.3. An initial-state shift can have the wrong sign beside a defect: in our first 450 or so defects, r²SCAN's hole added 0.4 to 1.0 eV at a hydroxyl, and took 0.3 to 1.0 eV from a metal with trapped electrons, 0.2 ± 0.1 from a hydride's metal and 0.1 ± 0.2 from an O beside a vacancy. Beside a charged defect that was alone, with no free carriers, the shifts would be roughly 0.2 eV higher for each positive charge and lower for each negative one, which can be 100% of them, and that isn't added. The few drawn atoms leave the zero of the shifts with a hole unsure by about 0.04 eV, or 8% of a shift of 0.5 eV. In five defects' cells, a cutoff of 600 eV or four k-points moved r²SCAN's shifts by at most 0.01 eV, or 2% of their mean size. Between gases, such shifts were within about 5% of those of PySCF with all electrons, though each metal had only two or three gases. No larger cell was tried, and no second code has repeated a film. Against hydroxyls' measured O 1s shifts in eight crystalline hydroxides and oxyhydroxides, r²SCAN's were 14% (0.16 eV) off on average, mostly too small, which passes our bar of 25%. LAK's and HSE06's were 12% off. In amorphous InGaZnO₄, ZnGa₂O₄ and ZnAl₂O₄, seven separations of O 1s from a metal's line, less the same in that metal's own oxide, were 92% (0.23 eV) off in r²SCAN, which misses that bar, though the sources themselves scatter by 0.1 to 0.3 eV. The shifts of metal–metal bonds in GaSe and InSe had the right sign and were 33% too small, but are too few for a test. No shift at a vacancy or a hydride was checked."], "members": [{"member": "cell 1, site 110", "note": "Its form leaves a lasting rearrangement of the film. Its form lies over another that a wider search found at its site.", "r²SCAN": 0.15}, {"member": "cell 1, site 110, from a later search", "note": "Its form leaves a lasting rearrangement of the film.", "r²SCAN": 0.17}, {"member": "cell 1, site 125", "r²SCAN": 0.23}, {"member": "cell 1, site 128", "note": "Its form lies over another that a wider search found at its site.", "r²SCAN": 0.13}, {"member": "cell 1, site 128, from a later search", "note": "Its form leaves a lasting rearrangement of the film.", "r²SCAN": 0.06}, {"member": "cell 1, site 167", "r²SCAN": 0.21}, {"member": "cell 2, site 101", "r²SCAN": 0.17}, {"member": "cell 2, site 117", "r²SCAN": 0.2}, {"member": "cell 2, site 87", "r²SCAN": 0.11}, {"member": "cell 2, site 98", "r²SCAN": 0.09}, {"member": "cell 3, site 140", "note": "Its form lies over another that a wider search found at its site.", "r²SCAN": 0.2}, {"member": "cell 3, site 140, from a later search", "note": "Its form leaves a lasting rearrangement of the film.", "r²SCAN": 0.02}, {"member": "cell 3, site 144", "r²SCAN": -0.05}, {"member": "cell 3, site 156", "note": "Its form relaxes to another structure in HSE06.", "r²SCAN": 0.18}, {"member": "cell 3, site 79", "note": "Its form leaves a lasting rearrangement of the film.", "r²SCAN": 0.0}, {"member": "cell 4, site 124", "note": "Its form leaves a lasting rearrangement of the film.", "r²SCAN": 0.06}, {"member": "cell 4, site 157", "r²SCAN": 0.22}, {"member": "cell 4, site 93", "r²SCAN": 0.05}, {"member": "cell 4, site 95", "r²SCAN": 0.14}, {"member": "cell 5, site 109", "r²SCAN": 0.22}, {"member": "cell 5, site 151", "note": "Its form leaves a lasting rearrangement of the film. Its form lies over another that a wider search found at its site.", "r²SCAN": 0.04}, {"member": "cell 5, site 92", "note": "Its form leaves a lasting rearrangement of the film.", "r²SCAN": 0.1}, {"member": "cell 5, site 98", "r²SCAN": 0.16}, {"member": "cell 6, site 143", "r²SCAN": 0.1}, {"member": "cell 6, site 159", "r²SCAN": 0.17}, {"member": "cell 6, site 162", "r²SCAN": 0.14}, {"member": "cell 6, site 94", "r²SCAN": 0.11}, {"member": "cell 7, site 102", "r²SCAN": 0.22}, {"member": "cell 7, site 142", "r²SCAN": 0.08}, {"member": "cell 7, site 163", "r²SCAN": 0.15}, {"member": "cell 7, site 77", "r²SCAN": 0.1}, {"member": "cell 8, site 117", "note": "Its form lies over another that a wider search found at its site.", "r²SCAN": 0.06}, {"member": "cell 8, site 117, from a later search", "note": "Its form leaves a lasting rearrangement of the film.", "r²SCAN": -0.07}, {"member": "cell 8, site 141", "note": "Its form lies over another that a wider search found at its site.", "r²SCAN": 0.12}, {"member": "cell 8, site 75", "r²SCAN": 0.06}, {"member": "cell 8, site 78", "note": "Its form lies over another that a wider search found at its site.", "r²SCAN": 0.15}]}, {"quantity": "the change from the perfect film in the number of the cell's O other than a hydroxyl's with an initial-state shift of over +0.8 eV at charge +1", "methods_and_checks": ["Plane-wave PAW DFT in VASP 6.6.1, with the potentials In_d, Ga_d_GW, Zn, O and H, at 450 eV, in a periodic amorphous cell of about 72 metal atoms, made self-consistent at the one k-point (¼, ¼, ¼). Each run begins with a rough one in PBEsol, which in a charged cell gives a BRMIX warning, as it starts from neutral atoms. Every run is a single point at a structure that r²SCAN relaxed in our DFT code, in a cell that a learned potential had quenched. A defect's structure is a minimum from a search about one site. It needn't be the lowest there, nor its charge the stable one. The cell has one defect for about 100 O, and a uniform background cancels any charge. Its O are matched to the perfect film's by the least movement, which also names any vacant site, and a distance from the defect is from the nearest of that site and its H. r²SCAN and LAK are meta-GGAs, and HSE06 is a screened hybrid. A shift is a core electron's binding energy, as XPS sees it, less its element's mean in the perfect cell. An initial-state shift has no hole, and is that of the depth of r²SCAN's 1s level, for the metals too. A shift with the hole comes from the cost in total energy of taking an electron from one atom's O 1s, In 3d, Ga 2p or Zn 2p shell and out of the cell, while the valence electrons relax, without spin, and the atoms and the other core electrons are held. That cost less the 1s level's depth is set against its mean over eight O, or two atoms of that metal, drawn at random from the perfect cell, and the difference is added to the initial-state shift. A defect's cell is aligned with the perfect one on the levels of the half of the atoms that lie furthest from the defect. The atoms described are any hydroxyl's O, the nearest metal to any H on metal and, where electrons are trapped, the nearby metal or pair of metals whose spheres gain most s electrons in r²SCAN. Beside an H, those must also match the metals that hold the electrons in our DFT code. If that leaves no O or no metal, the most changed one is added, which is that within 4 Å whose 1s level the defect moves most, up or down. In, Ga and Zn count as bonded to O within 2.65, 2.35 and 2.5 Å, and to H within 2.45, 2.2 and 2.25, and H to O within 1.3. An initial-state shift can have the wrong sign beside a defect: in our first 450 or so defects, r²SCAN's hole added 0.4 to 1.0 eV at a hydroxyl, and took 0.3 to 1.0 eV from a metal with trapped electrons, 0.2 ± 0.1 from a hydride's metal and 0.1 ± 0.2 from an O beside a vacancy. Beside a charged defect that was alone, with no free carriers, the shifts would be roughly 0.2 eV higher for each positive charge and lower for each negative one, which can be 100% of them, and that isn't added. The few drawn atoms leave the zero of the shifts with a hole unsure by about 0.04 eV, or 8% of a shift of 0.5 eV. In five defects' cells, a cutoff of 600 eV or four k-points moved r²SCAN's shifts by at most 0.01 eV, or 2% of their mean size. Between gases, such shifts were within about 5% of those of PySCF with all electrons, though each metal had only two or three gases. No larger cell was tried, and no second code has repeated a film. Against hydroxyls' measured O 1s shifts in eight crystalline hydroxides and oxyhydroxides, r²SCAN's were 14% (0.16 eV) off on average, mostly too small, which passes our bar of 25%. LAK's and HSE06's were 12% off. In amorphous InGaZnO₄, ZnGa₂O₄ and ZnAl₂O₄, seven separations of O 1s from a metal's line, less the same in that metal's own oxide, were 92% (0.23 eV) off in r²SCAN, which misses that bar, though the sources themselves scatter by 0.1 to 0.3 eV. The shifts of metal–metal bonds in GaSe and InSe had the right sign and were 33% too small, but are too few for a test. No shift at a vacancy or a hydride was checked."], "members": [{"member": "cell 1, site 110", "note": "Its form leaves a lasting rearrangement of the film. Its form lies over another that a wider search found at its site.", "r²SCAN": 0.0}, {"member": "cell 1, site 110, from a later search", "note": "Its form leaves a lasting rearrangement of the film.", "r²SCAN": 2.0}, {"member": "cell 1, site 125", "r²SCAN": 0.0}, {"member": "cell 1, site 128", "note": "Its form lies over another that a wider search found at its site.", "r²SCAN": 0.0}, {"member": "cell 1, site 128, from a later search", "note": "Its form leaves a lasting rearrangement of the film.", "r²SCAN": 0.0}, {"member": "cell 1, site 167", "r²SCAN": 0.0}, {"member": "cell 2, site 101", "r²SCAN": 1.0}, {"member": "cell 2, site 117", "r²SCAN": 1.0}, {"member": "cell 2, site 87", "r²SCAN": 3.0}, {"member": "cell 2, site 98", "r²SCAN": 0.0}, {"member": "cell 3, site 140", "note": "Its form lies over another that a wider search found at its site.", "r²SCAN": 2.0}, {"member": "cell 3, site 140, from a later search", "note": "Its form leaves a lasting rearrangement of the film.", "r²SCAN": 0.0}, {"member": "cell 3, site 144", "r²SCAN": -1.0}, {"member": "cell 3, site 156", "note": "Its form relaxes to another structure in HSE06.", "r²SCAN": 1.0}, {"member": "cell 3, site 79", "note": "Its form leaves a lasting rearrangement of the film.", "r²SCAN": 2.0}, {"member": "cell 4, site 124", "note": "Its form leaves a lasting rearrangement of the film.", "r²SCAN": 0.0}, {"member": "cell 4, site 157", "r²SCAN": 1.0}, {"member": "cell 4, site 93", "r²SCAN": 1.0}, {"member": "cell 4, site 95", "r²SCAN": 1.0}, {"member": "cell 5, site 109", "r²SCAN": 0.0}, {"member": "cell 5, site 151", "note": "Its form leaves a lasting rearrangement of the film. Its form lies over another that a wider search found at its site.", "r²SCAN": 1.0}, {"member": "cell 5, site 92", "note": "Its form leaves a lasting rearrangement of the film.", "r²SCAN": 3.0}, {"member": "cell 5, site 98", "r²SCAN": 1.0}, {"member": "cell 6, site 143", "r²SCAN": 0.0}, {"member": "cell 6, site 159", "r²SCAN": 0.0}, {"member": "cell 6, site 162", "r²SCAN": 2.0}, {"member": "cell 6, site 94", "r²SCAN": 0.0}, {"member": "cell 7, site 102", "r²SCAN": 2.0}, {"member": "cell 7, site 142", "r²SCAN": 1.0}, {"member": "cell 7, site 163", "r²SCAN": 1.0}, {"member": "cell 7, site 77", "r²SCAN": 1.0}, {"member": "cell 8, site 117", "note": "Its form lies over another that a wider search found at its site.", "r²SCAN": 0.0}, {"member": "cell 8, site 117, from a later search", "note": "Its form leaves a lasting rearrangement of the film.", "r²SCAN": 0.0}, {"member": "cell 8, site 141", "note": "Its form lies over another that a wider search found at its site.", "r²SCAN": 2.0}, {"member": "cell 8, site 75", "r²SCAN": 0.0}, {"member": "cell 8, site 78", "note": "Its form lies over another that a wider search found at its site.", "r²SCAN": 0.0}]}, {"quantity": "the In 3d shift of the most changed metal within 4 Å at charge +1, with the hole, in eV", "methods_and_checks": ["Plane-wave PAW DFT in VASP 6.6.1, with the potentials In_d, Ga_d_GW, Zn, O and H, at 450 eV, in a periodic amorphous cell of about 72 metal atoms, made self-consistent at the one k-point (¼, ¼, ¼). Each run begins with a rough one in PBEsol, which in a charged cell gives a BRMIX warning, as it starts from neutral atoms. Every run is a single point at a structure that r²SCAN relaxed in our DFT code, in a cell that a learned potential had quenched. A defect's structure is a minimum from a search about one site. It needn't be the lowest there, nor its charge the stable one. The cell has one defect for about 100 O, and a uniform background cancels any charge. Its O are matched to the perfect film's by the least movement, which also names any vacant site, and a distance from the defect is from the nearest of that site and its H. r²SCAN and LAK are meta-GGAs, and HSE06 is a screened hybrid. A shift is a core electron's binding energy, as XPS sees it, less its element's mean in the perfect cell. An initial-state shift has no hole, and is that of the depth of r²SCAN's 1s level, for the metals too. A shift with the hole comes from the cost in total energy of taking an electron from one atom's O 1s, In 3d, Ga 2p or Zn 2p shell and out of the cell, while the valence electrons relax, without spin, and the atoms and the other core electrons are held. That cost less the 1s level's depth is set against its mean over eight O, or two atoms of that metal, drawn at random from the perfect cell, and the difference is added to the initial-state shift. A defect's cell is aligned with the perfect one on the levels of the half of the atoms that lie furthest from the defect. The atoms described are any hydroxyl's O, the nearest metal to any H on metal and, where electrons are trapped, the nearby metal or pair of metals whose spheres gain most s electrons in r²SCAN. Beside an H, those must also match the metals that hold the electrons in our DFT code. If that leaves no O or no metal, the most changed one is added, which is that within 4 Å whose 1s level the defect moves most, up or down. In, Ga and Zn count as bonded to O within 2.65, 2.35 and 2.5 Å, and to H within 2.45, 2.2 and 2.25, and H to O within 1.3. An initial-state shift can have the wrong sign beside a defect: in our first 450 or so defects, r²SCAN's hole added 0.4 to 1.0 eV at a hydroxyl, and took 0.3 to 1.0 eV from a metal with trapped electrons, 0.2 ± 0.1 from a hydride's metal and 0.1 ± 0.2 from an O beside a vacancy. Beside a charged defect that was alone, with no free carriers, the shifts would be roughly 0.2 eV higher for each positive charge and lower for each negative one, which can be 100% of them, and that isn't added. The few drawn atoms leave the zero of the shifts with a hole unsure by about 0.04 eV, or 8% of a shift of 0.5 eV. In five defects' cells, a cutoff of 600 eV or four k-points moved r²SCAN's shifts by at most 0.01 eV, or 2% of their mean size. Between gases, such shifts were within about 5% of those of PySCF with all electrons, though each metal had only two or three gases. No larger cell was tried, and no second code has repeated a film. Against hydroxyls' measured O 1s shifts in eight crystalline hydroxides and oxyhydroxides, r²SCAN's were 14% (0.16 eV) off on average, mostly too small, which passes our bar of 25%. LAK's and HSE06's were 12% off. In amorphous InGaZnO₄, ZnGa₂O₄ and ZnAl₂O₄, seven separations of O 1s from a metal's line, less the same in that metal's own oxide, were 92% (0.23 eV) off in r²SCAN, which misses that bar, though the sources themselves scatter by 0.1 to 0.3 eV. The shifts of metal–metal bonds in GaSe and InSe had the right sign and were 33% too small, but are too few for a test. No shift at a vacancy or a hydride was checked."], "members": [{"member": "cell 1, site 110, In 12 (5 O)", "note": "Its form leaves a lasting rearrangement of the film. Its form lies over another that a wider search found at its site.", "r²SCAN": 0.12, "LAK": 0.05, "HSE06": 0.14}, {"member": "cell 1, site 128, from a later search, In 13 (5 O)", "note": "Its form leaves a lasting rearrangement of the film.", "LAK": 0.32, "HSE06": 0.37}, {"member": "cell 1, site 167, In 22 (5 O)", "r²SCAN": 0.1, "LAK": 0.05, "HSE06": 0.12}, {"member": "cell 4, site 124, In 12 (5 O)", "note": "Its form leaves a lasting rearrangement of the film.", "r²SCAN": -0.11, "LAK": -0.09, "HSE06": -0.11}, {"member": "cell 5, site 151, In 12 (6 O)", "note": "Its form leaves a lasting rearrangement of the film. Its form lies over another that a wider search found at its site.", "r²SCAN": 0.26, "LAK": 0.27, "HSE06": 0.28}, {"member": "cell 6, site 94, In 6 (5 O)", "r²SCAN": 0.32, "LAK": 0.31, "HSE06": 0.35}, {"member": "cell 7, site 163, In 8 (4 O)", "r²SCAN": 0.65, "LAK": 0.67, "HSE06": 0.76}]}, {"quantity": "the In 3d shift of a metal with a share of the trapped electrons at charge −1 (with two electrons trapped on metals), with the hole, in eV", "methods_and_checks": ["Plane-wave PAW DFT in VASP 6.6.1, with the potentials In_d, Ga_d_GW, Zn, O and H, at 450 eV, in a periodic amorphous cell of about 72 metal atoms, made self-consistent at the one k-point (¼, ¼, ¼). Each run begins with a rough one in PBEsol, which in a charged cell gives a BRMIX warning, as it starts from neutral atoms. Every run is a single point at a structure that r²SCAN relaxed in our DFT code, in a cell that a learned potential had quenched. A defect's structure is a minimum from a search about one site. It needn't be the lowest there, nor its charge the stable one. The cell has one defect for about 100 O, and a uniform background cancels any charge. Its O are matched to the perfect film's by the least movement, which also names any vacant site, and a distance from the defect is from the nearest of that site and its H. r²SCAN and LAK are meta-GGAs, and HSE06 is a screened hybrid. A shift is a core electron's binding energy, as XPS sees it, less its element's mean in the perfect cell. An initial-state shift has no hole, and is that of the depth of r²SCAN's 1s level, for the metals too. A shift with the hole comes from the cost in total energy of taking an electron from one atom's O 1s, In 3d, Ga 2p or Zn 2p shell and out of the cell, while the valence electrons relax, without spin, and the atoms and the other core electrons are held. That cost less the 1s level's depth is set against its mean over eight O, or two atoms of that metal, drawn at random from the perfect cell, and the difference is added to the initial-state shift. A defect's cell is aligned with the perfect one on the levels of the half of the atoms that lie furthest from the defect. The atoms described are any hydroxyl's O, the nearest metal to any H on metal and, where electrons are trapped, the nearby metal or pair of metals whose spheres gain most s electrons in r²SCAN. Beside an H, those must also match the metals that hold the electrons in our DFT code. If that leaves no O or no metal, the most changed one is added, which is that within 4 Å whose 1s level the defect moves most, up or down. In, Ga and Zn count as bonded to O within 2.65, 2.35 and 2.5 Å, and to H within 2.45, 2.2 and 2.25, and H to O within 1.3. An initial-state shift can have the wrong sign beside a defect: in our first 450 or so defects, r²SCAN's hole added 0.4 to 1.0 eV at a hydroxyl, and took 0.3 to 1.0 eV from a metal with trapped electrons, 0.2 ± 0.1 from a hydride's metal and 0.1 ± 0.2 from an O beside a vacancy. Beside a charged defect that was alone, with no free carriers, the shifts would be roughly 0.2 eV higher for each positive charge and lower for each negative one, which can be 100% of them, and that isn't added. The few drawn atoms leave the zero of the shifts with a hole unsure by about 0.04 eV, or 8% of a shift of 0.5 eV. In five defects' cells, a cutoff of 600 eV or four k-points moved r²SCAN's shifts by at most 0.01 eV, or 2% of their mean size. Between gases, such shifts were within about 5% of those of PySCF with all electrons, though each metal had only two or three gases. No larger cell was tried, and no second code has repeated a film. Against hydroxyls' measured O 1s shifts in eight crystalline hydroxides and oxyhydroxides, r²SCAN's were 14% (0.16 eV) off on average, mostly too small, which passes our bar of 25%. LAK's and HSE06's were 12% off. In amorphous InGaZnO₄, ZnGa₂O₄ and ZnAl₂O₄, seven separations of O 1s from a metal's line, less the same in that metal's own oxide, were 92% (0.23 eV) off in r²SCAN, which misses that bar, though the sources themselves scatter by 0.1 to 0.3 eV. The shifts of metal–metal bonds in GaSe and InSe had the right sign and were 33% too small, but are too few for a test. No shift at a vacancy or a hydride was checked."], "members": [{"member": "cell 1, site 110, In 14 (3 O)", "note": "Its form is shallow in r²SCAN, and may ionise in a larger cell. Its form leaves a lasting rearrangement of the film. Its form lies over another that a wider search found at its site. Its form is of a sort that in HSE06 is almost never as stable as charge +1, except in Ga-rich films with no In.", "r²SCAN": -0.93, "HSE06": -1.03}, {"member": "cell 1, site 125, In 2 (4 O)", "note": "Its form leaves a lasting rearrangement of the film. Its form lies over another that a wider search found at its site. Its form is of a sort that in HSE06 is almost never as stable as charge +1, except in Ga-rich films with no In.", "r²SCAN": -0.6, "LAK": -0.61, "HSE06": -0.68}, {"member": "cell 1, site 125, from a search of the whole cell, In 2 (4 O)", "note": "Its form is of a sort that in HSE06 is almost never as stable as charge +1, except in Ga-rich films with no In. Its form relaxes to another structure in HSE06.", "r²SCAN": 0.0, "LAK": -0.02, "HSE06": -0.03}, {"member": "cell 1, site 125, from a search of the whole cell, In 5 (5 O)", "note": "Its form is of a sort that in HSE06 is almost never as stable as charge +1, except in Ga-rich films with no In. Its form relaxes to another structure in HSE06.", "r²SCAN": -0.4}, {"member": "cell 1, site 128, In 12 (4 O)", "note": "Its form is of a sort that in HSE06 is almost never as stable as charge +1, except in Ga-rich films with no In.", "r²SCAN": -0.08, "LAK": -0.13, "HSE06": -0.12}, {"member": "cell 1, site 128, In 3 (3 O)", "note": "Its form is of a sort that in HSE06 is almost never as stable as charge +1, except in Ga-rich films with no In.", "r²SCAN": -0.5, "LAK": -0.56, "HSE06": -0.53}, {"member": "cell 1, site 167, In 3 (3 O)", "note": "Its form leaves a lasting rearrangement of the film. Its form is of a sort that in HSE06 is almost never as stable as charge +1, except in Ga-rich films with no In.", "r²SCAN": -0.32, "LAK": -0.29}, {"member": "cell 2, site 101, In 20 (3 O)", "note": "Its form is shallow in r²SCAN, and may ionise in a larger cell. Its form is of a sort that in HSE06 is almost never as stable as charge +1, except in Ga-rich films with no In. Its form relaxes to another structure in HSE06.", "r²SCAN": -1.25, "LAK": -1.21, "HSE06": -1.45}, {"member": "cell 2, site 117, In 8 (4 O)", "note": "Its form leaves a lasting rearrangement of the film. Its form is of a sort that in HSE06 is almost never as stable as charge +1, except in Ga-rich films with no In.", "r²SCAN": -0.09, "LAK": -0.06, "HSE06": -0.15}, {"member": "cell 2, site 87, In 0 (4 O)", "note": "Its form is of a sort that in HSE06 is almost never as stable as charge +1, except in Ga-rich films with no In.", "r²SCAN": -0.37, "LAK": -0.4, "HSE06": -0.45}, {"member": "cell 2, site 87, In 1 (4 O)", "note": "Its form is of a sort that in HSE06 is almost never as stable as charge +1, except in Ga-rich films with no In.", "r²SCAN": -0.22, "LAK": -0.17, "HSE06": -0.29}, {"member": "cell 2, site 98, In 16 (3 O)", "note": "Its form leaves a lasting rearrangement of the film. Its form is of a sort that in HSE06 is almost never as stable as charge +1, except in Ga-rich films with no In.", "r²SCAN": -0.53, "LAK": -0.52, "HSE06": -0.61}, {"member": "cell 2, site 98, In 17 (5 O)", "note": "Its form leaves a lasting rearrangement of the film. Its form is of a sort that in HSE06 is almost never as stable as charge +1, except in Ga-rich films with no In.", "r²SCAN": -0.42, "LAK": -0.45, "HSE06": -0.52}, {"member": "cell 3, site 144, In 19 (3 O)", "note": "Its form is of a sort that in HSE06 is almost never as stable as charge +1, except in Ga-rich films with no In.", "r²SCAN": 0.4, "LAK": 0.38, "HSE06": 0.48}, {"member": "cell 3, site 144, In 20 (4 O)", "note": "Its form is of a sort that in HSE06 is almost never as stable as charge +1, except in Ga-rich films with no In.", "LAK": 0.32, "HSE06": 0.4}, {"member": "cell 3, site 156, In 19 (3 O)", "note": "Its form is of a sort that in HSE06 is almost never as stable as charge +1, except in Ga-rich films with no In.", "r²SCAN": -0.23, "LAK": -0.21, "HSE06": -0.23}, {"member": "cell 3, site 79, In 1 (3 O)", "note": "Its form leaves a lasting rearrangement of the film. Its form is of a sort that in HSE06 is almost never as stable as charge +1, except in Ga-rich films with no In.", "r²SCAN": -0.25, "LAK": -0.17, "HSE06": -0.26}, {"member": "cell 4, site 124, In 13 (4 O)", "note": "Its form leaves a lasting rearrangement of the film. Its form is of a sort that in HSE06 is almost never as stable as charge +1, except in Ga-rich films with no In.", "r²SCAN": -0.62, "LAK": -0.61, "HSE06": -0.69}, {"member": "cell 4, site 157, In 14 (4 O)", "note": "Its form is shallow in r²SCAN, and may ionise in a larger cell. Its form leaves a lasting rearrangement of the film. Its form is of a sort that in HSE06 is almost never as stable as charge +1, except in Ga-rich films with no In.", "r²SCAN": -0.42, "HSE06": -0.49}, {"member": "cell 4, site 95, In 23 (3 O)", "note": "Its form is shallow in r²SCAN, and may ionise in a larger cell. Its form leaves a lasting rearrangement of the film. Its form is of a sort that in HSE06 is almost never as stable as charge +1, except in Ga-rich films with no In.", "r²SCAN": -0.64, "LAK": -0.57, "HSE06": -0.71}, {"member": "cell 5, site 109, In 1 (3 O)", "note": "Its form is of a sort that in HSE06 is almost never as stable as charge +1, except in Ga-rich films with no In.", "r²SCAN": -0.16, "LAK": -0.16, "HSE06": -0.18}, {"member": "cell 5, site 151, In 8 (3 O)", "note": "Its form is shallow in r²SCAN, and may ionise in a larger cell. Its form lies over another that a wider search found at its site. Its form is of a sort that in HSE06 is almost never as stable as charge +1, except in Ga-rich films with no In.", "r²SCAN": -1.24, "LAK": -1.24, "HSE06": -1.51}, {"member": "cell 5, site 92, In 14 (3 O)", "note": "Its form is of a sort that in HSE06 is almost never as stable as charge +1, except in Ga-rich films with no In.", "r²SCAN": -0.1, "LAK": -0.14, "HSE06": -0.12}, {"member": "cell 5, site 98, In 0 (3 O)", "note": "Its form leaves a lasting rearrangement of the film. Its form is of a sort that in HSE06 is almost never as stable as charge +1, except in Ga-rich films with no In.", "r²SCAN": -0.03, "LAK": -0.06, "HSE06": -0.05}, {"member": "cell 6, site 143, In 2 (3 O)", "note": "Its form leaves a lasting rearrangement of the film. Its form is of a sort that in HSE06 is almost never as stable as charge +1, except in Ga-rich films with no In.", "r²SCAN": -0.06, "LAK": -0.04, "HSE06": -0.1}, {"member": "cell 6, site 159, In 17 (3 O)", "note": "Its form leaves a lasting rearrangement of the film. Its form is of a sort that in HSE06 is almost never as stable as charge +1, except in Ga-rich films with no In.", "r²SCAN": -0.22, "LAK": -0.18, "HSE06": -0.27}, {"member": "cell 6, site 162, In 1 (2 O)", "note": "Its form is shallow in r²SCAN, and may ionise in a larger cell. Its form lies over another that a wider search found at its site. Its form is of a sort that in HSE06 is almost never as stable as charge +1, except in Ga-rich films with no In.", "r²SCAN": -0.61, "LAK": -0.55, "HSE06": -0.7}, {"member": "cell 7, site 102, In 8 (3 O)", "note": "Its form leaves a lasting rearrangement of the film. Its form is of a sort that in HSE06 is almost never as stable as charge +1, except in Ga-rich films with no In.", "r²SCAN": -0.29, "LAK": -0.27}, {"note": "Its form leaves a lasting rearrangement of the film. Its form is of a sort that in HSE06 is almost never as stable as charge +1, except in Ga-rich films with no In.", "r²SCAN": -0.14, "LAK": -0.12, "HSE06": -0.17}, {"note": "Its form leaves a lasting rearrangement of the film. Its form is of a sort that in HSE06 is almost never as stable as charge +1, except in Ga-rich films with no In.", "r²SCAN": -0.57, "LAK": -0.61, "HSE06": -0.62}, {"member": "cell 7, site 163, In 6 (3 O)", "note": "Its form leaves a lasting rearrangement of the film. Its form is of a sort that in HSE06 is almost never as stable as charge +1, except in Ga-rich films with no In.", "r²SCAN": -0.06, "LAK": -0.07, "HSE06": -0.07}, {"member": "cell 7, site 163, In 8 (3 O)", "note": "Its form leaves a lasting rearrangement of the film. Its form is of a sort that in HSE06 is almost never as stable as charge +1, except in Ga-rich films with no In.", "r²SCAN": 0.2, "LAK": 0.23, "HSE06": 0.22}, {"member": "cell 7, site 77, In 6 (4 O)", "note": "Its form is shallow in r²SCAN, and may ionise in a larger cell. Its form leaves a lasting rearrangement of the film. Its form is of a sort that in HSE06 is almost never as stable as charge +1, except in Ga-rich films with no In."}, {"member": "cell 7, site 77, In 9 (4 O)", "note": "Its form is shallow in r²SCAN, and may ionise in a larger cell. Its form leaves a lasting rearrangement of the film. Its form is of a sort that in HSE06 is almost never as stable as charge +1, except in Ga-rich films with no In."}, {"member": "cell 8, site 117, In 19 (4 O)", "note": "Its form leaves a lasting rearrangement of the film. Its form is of a sort that in HSE06 is almost never as stable as charge +1, except in Ga-rich films with no In.", "r²SCAN": -0.44, "LAK": -0.42, "HSE06": -0.5}, {"member": "cell 8, site 75, In 2 (4 O)", "note": "Its form leaves a lasting rearrangement of the film. Its form is of a sort that in HSE06 is almost never as stable as charge +1, except in Ga-rich films with no In.", "LAK": -0.84}, {"member": "cell 8, site 78, In 19 (3 O)", "note": "Its form is shallow in r²SCAN, and may ionise in a larger cell. Its form leaves a lasting rearrangement of the film. Its form is of a sort that in HSE06 is almost never as stable as charge +1, except in Ga-rich films with no In.", "r²SCAN": -0.69, "LAK": -0.68, "HSE06": -0.77}]}, {"quantity": "the O 1s shift of a hydroxyl's O at charge −1 (with two electrons trapped on metals), with the hole, in eV", "methods_and_checks": ["Plane-wave PAW DFT in VASP 6.6.1, with the potentials In_d, Ga_d_GW, Zn, O and H, at 450 eV, in a periodic amorphous cell of about 72 metal atoms, made self-consistent at the one k-point (¼, ¼, ¼). Each run begins with a rough one in PBEsol, which in a charged cell gives a BRMIX warning, as it starts from neutral atoms. Every run is a single point at a structure that r²SCAN relaxed in our DFT code, in a cell that a learned potential had quenched. A defect's structure is a minimum from a search about one site. It needn't be the lowest there, nor its charge the stable one. The cell has one defect for about 100 O, and a uniform background cancels any charge. Its O are matched to the perfect film's by the least movement, which also names any vacant site, and a distance from the defect is from the nearest of that site and its H. r²SCAN and LAK are meta-GGAs, and HSE06 is a screened hybrid. A shift is a core electron's binding energy, as XPS sees it, less its element's mean in the perfect cell. An initial-state shift has no hole, and is that of the depth of r²SCAN's 1s level, for the metals too. A shift with the hole comes from the cost in total energy of taking an electron from one atom's O 1s, In 3d, Ga 2p or Zn 2p shell and out of the cell, while the valence electrons relax, without spin, and the atoms and the other core electrons are held. That cost less the 1s level's depth is set against its mean over eight O, or two atoms of that metal, drawn at random from the perfect cell, and the difference is added to the initial-state shift. A defect's cell is aligned with the perfect one on the levels of the half of the atoms that lie furthest from the defect. The atoms described are any hydroxyl's O, the nearest metal to any H on metal and, where electrons are trapped, the nearby metal or pair of metals whose spheres gain most s electrons in r²SCAN. Beside an H, those must also match the metals that hold the electrons in our DFT code. If that leaves no O or no metal, the most changed one is added, which is that within 4 Å whose 1s level the defect moves most, up or down. In, Ga and Zn count as bonded to O within 2.65, 2.35 and 2.5 Å, and to H within 2.45, 2.2 and 2.25, and H to O within 1.3. An initial-state shift can have the wrong sign beside a defect: in our first 450 or so defects, r²SCAN's hole added 0.4 to 1.0 eV at a hydroxyl, and took 0.3 to 1.0 eV from a metal with trapped electrons, 0.2 ± 0.1 from a hydride's metal and 0.1 ± 0.2 from an O beside a vacancy. Beside a charged defect that was alone, with no free carriers, the shifts would be roughly 0.2 eV higher for each positive charge and lower for each negative one, which can be 100% of them, and that isn't added. The few drawn atoms leave the zero of the shifts with a hole unsure by about 0.04 eV, or 8% of a shift of 0.5 eV. In five defects' cells, a cutoff of 600 eV or four k-points moved r²SCAN's shifts by at most 0.01 eV, or 2% of their mean size. Between gases, such shifts were within about 5% of those of PySCF with all electrons, though each metal had only two or three gases. No larger cell was tried, and no second code has repeated a film. Against hydroxyls' measured O 1s shifts in eight crystalline hydroxides and oxyhydroxides, r²SCAN's were 14% (0.16 eV) off on average, mostly too small, which passes our bar of 25%. LAK's and HSE06's were 12% off. In amorphous InGaZnO₄, ZnGa₂O₄ and ZnAl₂O₄, seven separations of O 1s from a metal's line, less the same in that metal's own oxide, were 92% (0.23 eV) off in r²SCAN, which misses that bar, though the sources themselves scatter by 0.1 to 0.3 eV. The shifts of metal–metal bonds in GaSe and InSe had the right sign and were 33% too small, but are too few for a test. No shift at a vacancy or a hydride was checked."], "members": [{"member": "cell 1, site 110, O 107 (InGa)", "note": "Its form is shallow in r²SCAN, and may ionise in a larger cell. Its form leaves a lasting rearrangement of the film. Its form lies over another that a wider search found at its site. Its form is of a sort that in HSE06 is almost never as stable as charge +1, except in Ga-rich films with no In.", "r²SCAN": 1.25, "LAK": 1.38, "HSE06": 1.26}, {"member": "cell 1, site 125, O 111 (InZn2)", "note": "Its form leaves a lasting rearrangement of the film. Its form lies over another that a wider search found at its site. Its form is of a sort that in HSE06 is almost never as stable as charge +1, except in Ga-rich films with no In.", "r²SCAN": 1.29, "LAK": 1.38, "HSE06": 1.27}, {"member": "cell 1, site 125, from a search of the whole cell, O 111 (InZn2)", "note": "Its form is of a sort that in HSE06 is almost never as stable as charge +1, except in Ga-rich films with no In. Its form relaxes to another structure in HSE06.", "r²SCAN": 1.62, "LAK": 1.71, "HSE06": 1.61}, {"member": "cell 1, site 128, O 126 (InGa)", "note": "Its form is of a sort that in HSE06 is almost never as stable as charge +1, except in Ga-rich films with no In.", "r²SCAN": 0.84, "LAK": 0.95, "HSE06": 0.85}, {"member": "cell 1, site 167, O 159 (In3)", "note": "Its form leaves a lasting rearrangement of the film. Its form is of a sort that in HSE06 is almost never as stable as charge +1, except in Ga-rich films with no In.", "r²SCAN": 1.47, "LAK": 1.62, "HSE06": 1.47}, {"member": "cell 2, site 101, O 73 (InZn)", "note": "Its form is shallow in r²SCAN, and may ionise in a larger cell. Its form is of a sort that in HSE06 is almost never as stable as charge +1, except in Ga-rich films with no In. Its form relaxes to another structure in HSE06.", "r²SCAN": 0.05, "LAK": 0.12, "HSE06": 0.0}, {"member": "cell 2, site 117, O 163 (GaZn)", "note": "Its form leaves a lasting rearrangement of the film. Its form is of a sort that in HSE06 is almost never as stable as charge +1, except in Ga-rich films with no In.", "r²SCAN": 0.96, "LAK": 1.1, "HSE06": 0.95}, {"member": "cell 2, site 87, O 87 (InZn)", "note": "Its form is of a sort that in HSE06 is almost never as stable as charge +1, except in Ga-rich films with no In.", "r²SCAN": 0.71, "LAK": 0.82, "HSE06": 0.66}, {"member": "cell 2, site 98, O 144 (In2Zn)", "note": "Its form leaves a lasting rearrangement of the film. Its form is of a sort that in HSE06 is almost never as stable as charge +1, except in Ga-rich films with no In.", "r²SCAN": 1.45, "LAK": 1.57, "HSE06": 1.44}, {"member": "cell 3, site 140, O 133 (InZn)", "note": "Its form leaves a lasting rearrangement of the film. Its form is of a sort that in HSE06 is almost never as stable as charge +1, except in Ga-rich films with no In.", "r²SCAN": 0.9, "LAK": 1.02, "HSE06": 0.88}, {"member": "cell 3, site 144, O 144 (InZn2)", "note": "Its form is of a sort that in HSE06 is almost never as stable as charge +1, except in Ga-rich films with no In.", "r²SCAN": 1.54, "LAK": 1.65, "HSE06": 1.57}, {"member": "cell 3, site 156, O 156 (GaZn)", "note": "Its form is of a sort that in HSE06 is almost never as stable as charge +1, except in Ga-rich films with no In.", "r²SCAN": 1.52, "LAK": 1.61, "HSE06": 1.55}, {"member": "cell 3, site 79, O 129 (In2Zn)", "note": "Its form leaves a lasting rearrangement of the film. Its form is of a sort that in HSE06 is almost never as stable as charge +1, except in Ga-rich films with no In.", "r²SCAN": 1.08, "LAK": 1.18, "HSE06": 1.05}, {"member": "cell 4, site 124, O 131 (InZn)", "note": "Its form leaves a lasting rearrangement of the film. Its form is of a sort that in HSE06 is almost never as stable as charge +1, except in Ga-rich films with no In.", "r²SCAN": 1.2, "LAK": 1.34, "HSE06": 1.22}, {"member": "cell 4, site 157, O 141 (InGa)", "note": "Its form is shallow in r²SCAN, and may ionise in a larger cell. Its form leaves a lasting rearrangement of the film. Its form is of a sort that in HSE06 is almost never as stable as charge +1, except in Ga-rich films with no In.", "r²SCAN": 1.74, "LAK": 1.83, "HSE06": 1.76}, {"member": "cell 4, site 93, O 151 (InGa)", "note": "Its form leaves a lasting rearrangement of the film. Its form is of a sort that in HSE06 is almost never as stable as charge +1, except in Ga-rich films with no In.", "LAK": 0.56, "HSE06": 0.48}, {"member": "cell 4, site 95, O 87 (GaZn)", "note": "Its form is shallow in r²SCAN, and may ionise in a larger cell. Its form leaves a lasting rearrangement of the film. Its form is of a sort that in HSE06 is almost never as stable as charge +1, except in Ga-rich films with no In.", "r²SCAN": 1.11, "LAK": 1.2, "HSE06": 1.1}, {"member": "cell 5, site 109, O 147 (In2Zn)", "note": "Its form is of a sort that in HSE06 is almost never as stable as charge +1, except in Ga-rich films with no In.", "r²SCAN": 1.49, "LAK": 1.64, "HSE06": 1.52}, {"member": "cell 5, site 151, O 164 (In2Zn)", "note": "Its form is shallow in r²SCAN, and may ionise in a larger cell. Its form lies over another that a wider search found at its site. Its form is of a sort that in HSE06 is almost never as stable as charge +1, except in Ga-rich films with no In.", "r²SCAN": 1.36, "LAK": 1.47, "HSE06": 1.36}, {"member": "cell 5, site 92, O 113 (In2Ga)", "note": "Its form is of a sort that in HSE06 is almost never as stable as charge +1, except in Ga-rich films with no In.", "r²SCAN": 1.14, "LAK": 1.25}, {"member": "cell 5, site 98, O 88 (InZn)", "note": "Its form leaves a lasting rearrangement of the film. Its form is of a sort that in HSE06 is almost never as stable as charge +1, except in Ga-rich films with no In.", "r²SCAN": 0.78, "HSE06": 0.8}, {"member": "cell 6, site 143, O 143 (Zn3)", "note": "Its form leaves a lasting rearrangement of the film. Its form is of a sort that in HSE06 is almost never as stable as charge +1, except in Ga-rich films with no In.", "r²SCAN": 1.0, "HSE06": 0.98}, {"member": "cell 6, site 159, O 149 (InGa)", "note": "Its form leaves a lasting rearrangement of the film. Its form is of a sort that in HSE06 is almost never as stable as charge +1, except in Ga-rich films with no In.", "r²SCAN": 0.69, "LAK": 0.82, "HSE06": 0.69}, {"member": "cell 6, site 162, O 162 (Zn2)", "note": "Its form is shallow in r²SCAN, and may ionise in a larger cell. Its form lies over another that a wider search found at its site. Its form is of a sort that in HSE06 is almost never as stable as charge +1, except in Ga-rich films with no In.", "r²SCAN": 0.28, "LAK": 0.35, "HSE06": 0.2}, {"member": "cell 6, site 162, from a search of the whole cell, O 162 (InZn)", "note": "Its form leaves a lasting rearrangement of the film. Its form is of a sort that in HSE06 is almost never as stable as charge +1, except in Ga-rich films with no In.", "r²SCAN": 1.37, "LAK": 1.48, "HSE06": 1.37}, {"member": "cell 6, site 94, O 78 (In3)", "note": "Its form is of a sort that in HSE06 is almost never as stable as charge +1, except in Ga-rich films with no In.", "r²SCAN": 1.13, "LAK": 1.29, "HSE06": 1.15}, {"member": "cell 7, site 102, O 165 (InZn2)", "note": "Its form leaves a lasting rearrangement of the film. Its form is of a sort that in HSE06 is almost never as stable as charge +1, except in Ga-rich films with no In.", "r²SCAN": 0.57, "LAK": 0.69, "HSE06": 0.53}, {"note": "Its form leaves a lasting rearrangement of the film. Its form is of a sort that in HSE06 is almost never as stable as charge +1, except in Ga-rich films with no In.", "r²SCAN": 0.96, "LAK": 1.13, "HSE06": 0.95}, {"member": "cell 7, site 163, O 125 (In2Zn)", "note": "Its form leaves a lasting rearrangement of the film. Its form is of a sort that in HSE06 is almost never as stable as charge +1, except in Ga-rich films with no In.", "r²SCAN": 1.48, "LAK": 1.62, "HSE06": 1.47}, {"note": "Its form is shallow in r²SCAN, and may ionise in a larger cell. Its form leaves a lasting rearrangement of the film. Its form is of a sort that in HSE06 is almost never as stable as charge +1, except in Ga-rich films with no In."}, {"member": "cell 8, site 117, O 77 (In2)", "note": "Its form leaves a lasting rearrangement of the film. Its form is of a sort that in HSE06 is almost never as stable as charge +1, except in Ga-rich films with no In.", "r²SCAN": 0.61, "HSE06": 0.61}, {"member": "cell 8, site 141, O 164 (InZn)", "note": "Its form leaves a lasting rearrangement of the film. Its form is of a sort that in HSE06 is almost never as stable as charge +1, except in Ga-rich films with no In.", "r²SCAN": 0.43, "LAK": 0.58, "HSE06": 0.41}, {"member": "cell 8, site 75, O 139 (Zn2)", "note": "Its form leaves a lasting rearrangement of the film. Its form is of a sort that in HSE06 is almost never as stable as charge +1, except in Ga-rich films with no In.", "r²SCAN": 0.67, "LAK": 0.71, "HSE06": 0.59}, {"member": "cell 8, site 78, O 77 (InGa)", "note": "Its form is shallow in r²SCAN, and may ionise in a larger cell. Its form leaves a lasting rearrangement of the film. Its form is of a sort that in HSE06 is almost never as stable as charge +1, except in Ga-rich films with no In.", "r²SCAN": 0.76, "LAK": 0.87, "HSE06": 0.72}]}, {"quantity": "the O 1s shift of a hydroxyl's O at charge +1, with the hole, in eV", "methods_and_checks": ["Plane-wave PAW DFT in VASP 6.6.1, with the potentials In_d, Ga_d_GW, Zn, O and H, at 450 eV, in a periodic amorphous cell of about 72 metal atoms, made self-consistent at the one k-point (¼, ¼, ¼). Each run begins with a rough one in PBEsol, which in a charged cell gives a BRMIX warning, as it starts from neutral atoms. Every run is a single point at a structure that r²SCAN relaxed in our DFT code, in a cell that a learned potential had quenched. A defect's structure is a minimum from a search about one site. It needn't be the lowest there, nor its charge the stable one. The cell has one defect for about 100 O, and a uniform background cancels any charge. Its O are matched to the perfect film's by the least movement, which also names any vacant site, and a distance from the defect is from the nearest of that site and its H. r²SCAN and LAK are meta-GGAs, and HSE06 is a screened hybrid. A shift is a core electron's binding energy, as XPS sees it, less its element's mean in the perfect cell. An initial-state shift has no hole, and is that of the depth of r²SCAN's 1s level, for the metals too. A shift with the hole comes from the cost in total energy of taking an electron from one atom's O 1s, In 3d, Ga 2p or Zn 2p shell and out of the cell, while the valence electrons relax, without spin, and the atoms and the other core electrons are held. That cost less the 1s level's depth is set against its mean over eight O, or two atoms of that metal, drawn at random from the perfect cell, and the difference is added to the initial-state shift. A defect's cell is aligned with the perfect one on the levels of the half of the atoms that lie furthest from the defect. The atoms described are any hydroxyl's O, the nearest metal to any H on metal and, where electrons are trapped, the nearby metal or pair of metals whose spheres gain most s electrons in r²SCAN. Beside an H, those must also match the metals that hold the electrons in our DFT code. If that leaves no O or no metal, the most changed one is added, which is that within 4 Å whose 1s level the defect moves most, up or down. In, Ga and Zn count as bonded to O within 2.65, 2.35 and 2.5 Å, and to H within 2.45, 2.2 and 2.25, and H to O within 1.3. An initial-state shift can have the wrong sign beside a defect: in our first 450 or so defects, r²SCAN's hole added 0.4 to 1.0 eV at a hydroxyl, and took 0.3 to 1.0 eV from a metal with trapped electrons, 0.2 ± 0.1 from a hydride's metal and 0.1 ± 0.2 from an O beside a vacancy. Beside a charged defect that was alone, with no free carriers, the shifts would be roughly 0.2 eV higher for each positive charge and lower for each negative one, which can be 100% of them, and that isn't added. The few drawn atoms leave the zero of the shifts with a hole unsure by about 0.04 eV, or 8% of a shift of 0.5 eV. In five defects' cells, a cutoff of 600 eV or four k-points moved r²SCAN's shifts by at most 0.01 eV, or 2% of their mean size. Between gases, such shifts were within about 5% of those of PySCF with all electrons, though each metal had only two or three gases. No larger cell was tried, and no second code has repeated a film. Against hydroxyls' measured O 1s shifts in eight crystalline hydroxides and oxyhydroxides, r²SCAN's were 14% (0.16 eV) off on average, mostly too small, which passes our bar of 25%. LAK's and HSE06's were 12% off. In amorphous InGaZnO₄, ZnGa₂O₄ and ZnAl₂O₄, seven separations of O 1s from a metal's line, less the same in that metal's own oxide, were 92% (0.23 eV) off in r²SCAN, which misses that bar, though the sources themselves scatter by 0.1 to 0.3 eV. The shifts of metal–metal bonds in GaSe and InSe had the right sign and were 33% too small, but are too few for a test. No shift at a vacancy or a hydride was checked."], "members": [{"member": "cell 1, site 110, O 143 (InGa)", "note": "Its form leaves a lasting rearrangement of the film. Its form lies over another that a wider search found at its site.", "r²SCAN": 1.96, "LAK": 2.09, "HSE06": 2.03}, {"member": "cell 1, site 110, from a later search, O 107 (InGa)", "note": "Its form leaves a lasting rearrangement of the film.", "r²SCAN": 1.36, "LAK": 1.51, "HSE06": 1.38}, {"member": "cell 1, site 125, O 155 (In2Zn)", "r²SCAN": 2.06, "LAK": 2.19, "HSE06": 2.1}, {"member": "cell 1, site 128, O 83 (GaZn)", "note": "Its form lies over another that a wider search found at its site.", "r²SCAN": 1.85, "LAK": 1.95, "HSE06": 1.89}, {"member": "cell 1, site 128, from a later search, O 89 (Zn3)", "note": "Its form leaves a lasting rearrangement of the film.", "r²SCAN": 0.9, "LAK": 1.0, "HSE06": 0.87}, {"member": "cell 1, site 167, O 99 (In3)", "r²SCAN": 1.84, "LAK": 1.96, "HSE06": 1.89}, {"member": "cell 2, site 101, O 134 (InGa)", "r²SCAN": 0.95, "LAK": 1.05, "HSE06": 0.97}, {"member": "cell 2, site 117, O 129 (Ga2Zn)", "r²SCAN": 1.72, "LAK": 1.84, "HSE06": 1.73}, {"member": "cell 2, site 87, O 87 (In2Zn)", "r²SCAN": 1.69, "LAK": 1.83, "HSE06": 1.73}, {"member": "cell 2, site 98, O 144 (In2)", "r²SCAN": 1.17, "LAK": 1.31}, {"member": "cell 3, site 140, O 93 (InZn2)", "note": "Its form lies over another that a wider search found at its site.", "r²SCAN": 2.05, "LAK": 2.17, "HSE06": 2.07}, {"member": "cell 3, site 140, from a later search, O 93 (InZn)", "note": "Its form leaves a lasting rearrangement of the film.", "r²SCAN": 0.96, "LAK": 1.08, "HSE06": 0.95}, {"member": "cell 3, site 144, O 85 (GaZn)", "r²SCAN": 1.31, "LAK": 1.41, "HSE06": 1.32}, {"member": "cell 3, site 156, O 73 (InGa)", "note": "Its form relaxes to another structure in HSE06.", "r²SCAN": 2.02, "LAK": 2.15, "HSE06": 2.06}, {"member": "cell 3, site 79, O 97 (In2Zn)", "note": "Its form leaves a lasting rearrangement of the film.", "r²SCAN": 0.66, "LAK": 0.78, "HSE06": 0.65}, {"member": "cell 4, site 124, O 137 (Zn3)", "note": "Its form leaves a lasting rearrangement of the film.", "r²SCAN": 1.4, "LAK": 1.51, "HSE06": 1.41}, {"member": "cell 4, site 157, O 88 (InZn2)", "r²SCAN": 2.18, "LAK": 2.3, "HSE06": 2.23}, {"member": "cell 4, site 93, O 116 (GaZn)", "r²SCAN": 1.35, "LAK": 1.46, "HSE06": 1.37}, {"member": "cell 4, site 95, O 105 (InZn2)", "r²SCAN": 2.01, "LAK": 2.14, "HSE06": 2.06}, {"member": "cell 5, site 109, O 148 (InGaZn)", "r²SCAN": 2.22, "LAK": 2.32, "HSE06": 2.28}, {"member": "cell 5, site 151, O 158 (In2Zn)", "note": "Its form leaves a lasting rearrangement of the film. Its form lies over another that a wider search found at its site.", "r²SCAN": 1.44, "LAK": 1.62, "HSE06": 1.49}, {"member": "cell 5, site 92, O 120 (InGaZn)", "note": "Its form leaves a lasting rearrangement of the film.", "r²SCAN": 1.78, "LAK": 1.92, "HSE06": 1.82}, {"member": "cell 5, site 98, O 159 (InGa)", "r²SCAN": 2.11, "LAK": 2.27, "HSE06": 2.2}, {"member": "cell 6, site 143, O 133 (GaZn)", "r²SCAN": 1.75, "LAK": 1.86, "HSE06": 1.8}, {"r²SCAN": 1.44, "LAK": 1.58, "HSE06": 1.46}, {"member": "cell 6, site 162, O 162 (InZn)", "r²SCAN": 1.56, "LAK": 1.67, "HSE06": 1.58}, {"member": "cell 6, site 94, O 138 (In2)", "r²SCAN": 0.94, "LAK": 1.11, "HSE06": 0.96}, {"member": "cell 7, site 102, O 83 (In2)", "LAK": 1.03, "HSE06": 0.94}, {"r²SCAN": 1.6, "LAK": 1.7, "HSE06": 1.6}, {"member": "cell 7, site 163, O 125 (In2Zn)", "r²SCAN": 1.9, "LAK": 2.06, "HSE06": 1.94}, {"member": "cell 7, site 77, O 72 (In2Zn)", "r²SCAN": 0.5, "LAK": 0.63, "HSE06": 0.45}, {"member": "cell 8, site 117, O 135 (Zn3)", "note": "Its form lies over another that a wider search found at its site.", "r²SCAN": 1.88, "LAK": 1.97, "HSE06": 1.89}, {"member": "cell 8, site 117, from a later search, O 135 (Zn2)", "note": "Its form leaves a lasting rearrangement of the film.", "r²SCAN": 1.03, "LAK": 1.11}, {"member": "cell 8, site 141, O 81 (In3)", "note": "Its form lies over another that a wider search found at its site.", "r²SCAN": 1.36, "LAK": 1.52, "HSE06": 1.38}, {"member": "cell 8, site 75, O 75 (Ga2)", "r²SCAN": 1.93, "LAK": 2.03, "HSE06": 1.97}, {"member": "cell 8, site 78, O 84 (InGaZn)", "note": "Its form lies over another that a wider search found at its site.", "r²SCAN": 2.03, "LAK": 2.18, "HSE06": 2.05}]}, {"quantity": "the O 1s shift of the most changed O within 4 Å at charge −1, with the hole, in eV", "methods_and_checks": ["Plane-wave PAW DFT in VASP 6.6.1, with the potentials In_d, Ga_d_GW, Zn, O and H, at 450 eV, in a periodic amorphous cell of about 72 metal atoms, made self-consistent at the one k-point (¼, ¼, ¼). Each run begins with a rough one in PBEsol, which in a charged cell gives a BRMIX warning, as it starts from neutral atoms. Every run is a single point at a structure that r²SCAN relaxed in our DFT code, in a cell that a learned potential had quenched. A defect's structure is a minimum from a search about one site. It needn't be the lowest there, nor its charge the stable one. The cell has one defect for about 100 O, and a uniform background cancels any charge. Its O are matched to the perfect film's by the least movement, which also names any vacant site, and a distance from the defect is from the nearest of that site and its H. r²SCAN and LAK are meta-GGAs, and HSE06 is a screened hybrid. A shift is a core electron's binding energy, as XPS sees it, less its element's mean in the perfect cell. An initial-state shift has no hole, and is that of the depth of r²SCAN's 1s level, for the metals too. A shift with the hole comes from the cost in total energy of taking an electron from one atom's O 1s, In 3d, Ga 2p or Zn 2p shell and out of the cell, while the valence electrons relax, without spin, and the atoms and the other core electrons are held. That cost less the 1s level's depth is set against its mean over eight O, or two atoms of that metal, drawn at random from the perfect cell, and the difference is added to the initial-state shift. A defect's cell is aligned with the perfect one on the levels of the half of the atoms that lie furthest from the defect. The atoms described are any hydroxyl's O, the nearest metal to any H on metal and, where electrons are trapped, the nearby metal or pair of metals whose spheres gain most s electrons in r²SCAN. Beside an H, those must also match the metals that hold the electrons in our DFT code. If that leaves no O or no metal, the most changed one is added, which is that within 4 Å whose 1s level the defect moves most, up or down. In, Ga and Zn count as bonded to O within 2.65, 2.35 and 2.5 Å, and to H within 2.45, 2.2 and 2.25, and H to O within 1.3. An initial-state shift can have the wrong sign beside a defect: in our first 450 or so defects, r²SCAN's hole added 0.4 to 1.0 eV at a hydroxyl, and took 0.3 to 1.0 eV from a metal with trapped electrons, 0.2 ± 0.1 from a hydride's metal and 0.1 ± 0.2 from an O beside a vacancy. Beside a charged defect that was alone, with no free carriers, the shifts would be roughly 0.2 eV higher for each positive charge and lower for each negative one, which can be 100% of them, and that isn't added. The few drawn atoms leave the zero of the shifts with a hole unsure by about 0.04 eV, or 8% of a shift of 0.5 eV. In five defects' cells, a cutoff of 600 eV or four k-points moved r²SCAN's shifts by at most 0.01 eV, or 2% of their mean size. Between gases, such shifts were within about 5% of those of PySCF with all electrons, though each metal had only two or three gases. No larger cell was tried, and no second code has repeated a film. Against hydroxyls' measured O 1s shifts in eight crystalline hydroxides and oxyhydroxides, r²SCAN's were 14% (0.16 eV) off on average, mostly too small, which passes our bar of 25%. LAK's and HSE06's were 12% off. In amorphous InGaZnO₄, ZnGa₂O₄ and ZnAl₂O₄, seven separations of O 1s from a metal's line, less the same in that metal's own oxide, were 92% (0.23 eV) off in r²SCAN, which misses that bar, though the sources themselves scatter by 0.1 to 0.3 eV. The shifts of metal–metal bonds in GaSe and InSe had the right sign and were 33% too small, but are too few for a test. No shift at a vacancy or a hydride was checked."], "members": [{"member": "cell 1, site 110, O 165 (GaZn2)", "note": "Its form leaves a lasting rearrangement of the film. Its form is of a sort that usually isn't the lowest at this charge.", "r²SCAN": 0.22, "LAK": 0.24, "HSE06": 0.21}, {"member": "cell 1, site 125, O 83 (GaZn2)", "note": "Its form is of a sort that usually isn't the lowest at this charge.", "r²SCAN": -0.62, "LAK": -0.64, "HSE06": -0.69}, {"member": "cell 1, site 128, O 128 (InGaZn2)", "note": "Its form leaves a lasting rearrangement of the film. Its form is of a sort that usually isn't the lowest at this charge.", "r²SCAN": 0.28, "LAK": 0.29, "HSE06": 0.29}, {"member": "cell 1, site 167, O 99 (In3Zn)", "note": "Its form is of a sort that usually isn't the lowest at this charge."}, {"member": "cell 2, site 101, O 100 (GaZn2)", "note": "Its form is of a sort that usually isn't the lowest at this charge.", "r²SCAN": -0.27, "LAK": -0.26, "HSE06": -0.3}, {"member": "cell 2, site 117, O 105 (Ga2Zn)", "note": "Its form is of a sort that usually isn't the lowest at this charge.", "r²SCAN": -0.08, "LAK": -0.06, "HSE06": -0.12}, {"member": "cell 2, site 87, O 129 (Ga2Zn)", "note": "Its form is of a sort that usually isn't the lowest at this charge.", "r²SCAN": 0.21, "LAK": 0.22, "HSE06": 0.21}, {"member": "cell 2, site 98, O 112 (In2Zn)", "note": "Its form is of a sort that usually isn't the lowest at this charge.", "r²SCAN": -1.46, "LAK": -1.51, "HSE06": -1.52}, {"member": "cell 3, site 140, O 121 (Ga2Zn)", "note": "Its form leaves a lasting rearrangement of the film. Its form is of a sort that usually isn't the lowest at this charge.", "r²SCAN": -0.26, "LAK": -0.27, "HSE06": -0.29}, {"member": "cell 3, site 144, O 144 (In2Zn2)", "note": "Its form is of a sort that usually isn't the lowest at this charge.", "r²SCAN": 0.24, "LAK": 0.22, "HSE06": 0.26}, {"member": "cell 3, site 156, O 157 (InZn2)", "note": "Its form is of a sort that usually isn't the lowest at this charge.", "r²SCAN": -0.76, "LAK": -0.76, "HSE06": -0.8}, {"member": "cell 3, site 79, O 130 (InGa2)", "note": "Its form leaves a lasting rearrangement of the film. Its form is of a sort that usually isn't the lowest at this charge.", "r²SCAN": -0.15, "LAK": -0.12, "HSE06": -0.14}, {"member": "cell 4, site 124, O 137 (InZn3)", "note": "Its form leaves a lasting rearrangement of the film. Its form is of a sort that usually isn't the lowest at this charge.", "r²SCAN": -0.69, "LAK": -0.71, "HSE06": -0.75}, {"member": "cell 4, site 157, O 157 (GaZn3)", "note": "Its form is of a sort that usually isn't the lowest at this charge.", "r²SCAN": 0.21, "LAK": 0.18, "HSE06": 0.19}, {"member": "cell 4, site 93, O 125 (GaZn2)", "note": "Its form leaves a lasting rearrangement of the film. Its form is of a sort that usually isn't the lowest at this charge.", "r²SCAN": -0.7, "LAK": -0.71, "HSE06": -0.77}, {"member": "cell 4, site 95, O 162 (In2Zn2)", "note": "Its form is of a sort that usually isn't the lowest at this charge.", "r²SCAN": -0.49, "LAK": -0.52}, {"member": "cell 5, site 109, O 101 (InGaZn)", "note": "Its form is of a sort that usually isn't the lowest at this charge.", "r²SCAN": -0.41, "LAK": -0.41, "HSE06": -0.4}, {"member": "cell 5, site 151, O 151 (Ga2Zn)", "note": "Its form is of a sort that usually isn't the lowest at this charge.", "r²SCAN": -0.15, "LAK": -0.12, "HSE06": -0.14}, {"member": "cell 5, site 92, O 124 (InGaZn)", "note": "Its form is of a sort that usually isn't the lowest at this charge.", "r²SCAN": -0.38, "LAK": -0.36}, {"member": "cell 5, site 98, O 122 (In2GaZn)", "note": "Its form is of a sort that usually isn't the lowest at this charge.", "r²SCAN": -0.37, "LAK": -0.38, "HSE06": -0.36}, {"member": "cell 6, site 143, O 158 (InGaZn2)", "note": "Its form is of a sort that usually isn't the lowest at this charge.", "r²SCAN": -0.41, "LAK": -0.44, "HSE06": -0.44}, {"member": "cell 6, site 159, O 163 (InGaZn2)", "note": "Its form is of a sort that usually isn't the lowest at this charge.", "HSE06": -0.77}, {"member": "cell 6, site 162, O 137 (InGa2)", "note": "Its form is of a sort that usually isn't the lowest at this charge.", "r²SCAN": -0.4, "LAK": -0.38, "HSE06": -0.4}, {"member": "cell 6, site 94, O 136 (Ga3)", "note": "Its form is of a sort that usually isn't the lowest at this charge.", "r²SCAN": 0.31, "LAK": 0.32, "HSE06": 0.32}, {"member": "cell 7, site 102, O 118 (InZn3)", "note": "Its form leaves a lasting rearrangement of the film. Its form is of a sort that usually isn't the lowest at this charge. Its form relaxes to another structure in HSE06.", "r²SCAN": -0.28, "LAK": -0.31, "HSE06": -0.32}, {"note": "Its form leaves a lasting rearrangement of the film. Its form is of a sort that usually isn't the lowest at this charge."}, {"member": "cell 7, site 163, O 163 (In2GaZn)", "note": "Its form is of a sort that usually isn't the lowest at this charge.", "r²SCAN": -0.2, "LAK": -0.2, "HSE06": -0.24}, {"member": "cell 7, site 77, O 72 (InZn2)", "note": "Its form leaves a lasting rearrangement of the film. Its form is of a sort that usually isn't the lowest at this charge.", "LAK": -1.13, "HSE06": -1.18}, {"member": "cell 8, site 117, O 101 (InGaZn)", "note": "Its form is of a sort that usually isn't the lowest at this charge.", "LAK": -0.44, "HSE06": -0.48}, {"member": "cell 8, site 141, O 94 (In2Ga)", "note": "Its form is of a sort that usually isn't the lowest at this charge.", "r²SCAN": -0.53, "HSE06": -0.54}, {"member": "cell 8, site 75, O 136 (InGa2)", "note": "Its form is of a sort that usually isn't the lowest at this charge.", "LAK": 0.5, "HSE06": 0.49}, {"member": "cell 8, site 78, O 122 (In2Zn)", "note": "Its form is of a sort that usually isn't the lowest at this charge.", "r²SCAN": -1.04, "LAK": -1.05}]}, {"quantity": "the Zn 2p shift of the nearest metal to an H on metal at charge −1, with the hole, in eV", "methods_and_checks": ["Plane-wave PAW DFT in VASP 6.6.1, with the potentials In_d, Ga_d_GW, Zn, O and H, at 450 eV, in a periodic amorphous cell of about 72 metal atoms, made self-consistent at the one k-point (¼, ¼, ¼). Each run begins with a rough one in PBEsol, which in a charged cell gives a BRMIX warning, as it starts from neutral atoms. Every run is a single point at a structure that r²SCAN relaxed in our DFT code, in a cell that a learned potential had quenched. A defect's structure is a minimum from a search about one site. It needn't be the lowest there, nor its charge the stable one. The cell has one defect for about 100 O, and a uniform background cancels any charge. Its O are matched to the perfect film's by the least movement, which also names any vacant site, and a distance from the defect is from the nearest of that site and its H. r²SCAN and LAK are meta-GGAs, and HSE06 is a screened hybrid. A shift is a core electron's binding energy, as XPS sees it, less its element's mean in the perfect cell. An initial-state shift has no hole, and is that of the depth of r²SCAN's 1s level, for the metals too. A shift with the hole comes from the cost in total energy of taking an electron from one atom's O 1s, In 3d, Ga 2p or Zn 2p shell and out of the cell, while the valence electrons relax, without spin, and the atoms and the other core electrons are held. That cost less the 1s level's depth is set against its mean over eight O, or two atoms of that metal, drawn at random from the perfect cell, and the difference is added to the initial-state shift. A defect's cell is aligned with the perfect one on the levels of the half of the atoms that lie furthest from the defect. The atoms described are any hydroxyl's O, the nearest metal to any H on metal and, where electrons are trapped, the nearby metal or pair of metals whose spheres gain most s electrons in r²SCAN. Beside an H, those must also match the metals that hold the electrons in our DFT code. If that leaves no O or no metal, the most changed one is added, which is that within 4 Å whose 1s level the defect moves most, up or down. In, Ga and Zn count as bonded to O within 2.65, 2.35 and 2.5 Å, and to H within 2.45, 2.2 and 2.25, and H to O within 1.3. An initial-state shift can have the wrong sign beside a defect: in our first 450 or so defects, r²SCAN's hole added 0.4 to 1.0 eV at a hydroxyl, and took 0.3 to 1.0 eV from a metal with trapped electrons, 0.2 ± 0.1 from a hydride's metal and 0.1 ± 0.2 from an O beside a vacancy. Beside a charged defect that was alone, with no free carriers, the shifts would be roughly 0.2 eV higher for each positive charge and lower for each negative one, which can be 100% of them, and that isn't added. The few drawn atoms leave the zero of the shifts with a hole unsure by about 0.04 eV, or 8% of a shift of 0.5 eV. In five defects' cells, a cutoff of 600 eV or four k-points moved r²SCAN's shifts by at most 0.01 eV, or 2% of their mean size. Between gases, such shifts were within about 5% of those of PySCF with all electrons, though each metal had only two or three gases. No larger cell was tried, and no second code has repeated a film. Against hydroxyls' measured O 1s shifts in eight crystalline hydroxides and oxyhydroxides, r²SCAN's were 14% (0.16 eV) off on average, mostly too small, which passes our bar of 25%. LAK's and HSE06's were 12% off. In amorphous InGaZnO₄, ZnGa₂O₄ and ZnAl₂O₄, seven separations of O 1s from a metal's line, less the same in that metal's own oxide, were 92% (0.23 eV) off in r²SCAN, which misses that bar, though the sources themselves scatter by 0.1 to 0.3 eV. The shifts of metal–metal bonds in GaSe and InSe had the right sign and were 33% too small, but are too few for a test. No shift at a vacancy or a hydride was checked."], "members": [{"member": "cell 1, site 110, Zn 63 (3 O and 1 H)", "note": "Its form leaves a lasting rearrangement of the film. Its form is of a sort that usually isn't the lowest at this charge.", "r²SCAN": 0.28, "LAK": 0.31, "HSE06": 0.25}, {"member": "cell 1, site 128, Zn 55 (3 O and 1 H)", "note": "Its form leaves a lasting rearrangement of the film. Its form is of a sort that usually isn't the lowest at this charge.", "LAK": -0.4}, {"member": "cell 1, site 167, Zn 67 (3 O and 1 H)", "note": "Its form is of a sort that usually isn't the lowest at this charge.", "r²SCAN": 0.01, "LAK": -0.01, "HSE06": -0.05}, {"member": "cell 2, site 101, Zn 56 (3 O and 1 H)", "note": "Its form is of a sort that usually isn't the lowest at this charge.", "LAK": -0.44, "HSE06": -0.43}, {"member": "cell 2, site 98, Zn 49 (3 O and 1 H)", "note": "Its form is of a sort that usually isn't the lowest at this charge.", "r²SCAN": -0.22, "LAK": -0.28, "HSE06": -0.24}, {"member": "cell 3, site 140, Zn 55 (3 O and 1 H)", "note": "Its form leaves a lasting rearrangement of the film. Its form is of a sort that usually isn't the lowest at this charge.", "r²SCAN": -0.54, "LAK": -0.56, "HSE06": -0.58}, {"member": "cell 3, site 156, Zn 60 (3 O and 1 H)", "note": "Its form is of a sort that usually isn't the lowest at this charge.", "r²SCAN": -0.32, "LAK": -0.35, "HSE06": -0.36}, {"member": "cell 4, site 124, Zn 52 (4 O and 1 H)", "note": "Its form leaves a lasting rearrangement of the film. Its form is of a sort that usually isn't the lowest at this charge.", "r²SCAN": -0.37, "LAK": -0.35, "HSE06": -0.41}, {"member": "cell 4, site 157, Zn 55 (3 O and 1 H)", "note": "Its form is of a sort that usually isn't the lowest at this charge.", "HSE06": -0.4}, {"member": "cell 4, site 93, Zn 48 (4 O and 1 H)", "note": "Its form leaves a lasting rearrangement of the film. Its form is of a sort that usually isn't the lowest at this charge.", "r²SCAN": 0.13, "LAK": 0.14, "HSE06": 0.1}, {"member": "cell 6, site 143, Zn 70 (3 O and 1 H)", "note": "Its form is of a sort that usually isn't the lowest at this charge.", "r²SCAN": 0.31, "LAK": 0.28, "HSE06": 0.3}, {"member": "cell 7, site 102, Zn 68 (3 O and 1 H)", "note": "Its form leaves a lasting rearrangement of the film. Its form is of a sort that usually isn't the lowest at this charge. Its form relaxes to another structure in HSE06.", "LAK": 0.4, "HSE06": 0.35}]}, {"quantity": "the Ga 2p shift of the most changed metal within 4 Å at charge +1, with the hole, in eV", "methods_and_checks": ["Plane-wave PAW DFT in VASP 6.6.1, with the potentials In_d, Ga_d_GW, Zn, O and H, at 450 eV, in a periodic amorphous cell of about 72 metal atoms, made self-consistent at the one k-point (¼, ¼, ¼). Each run begins with a rough one in PBEsol, which in a charged cell gives a BRMIX warning, as it starts from neutral atoms. Every run is a single point at a structure that r²SCAN relaxed in our DFT code, in a cell that a learned potential had quenched. A defect's structure is a minimum from a search about one site. It needn't be the lowest there, nor its charge the stable one. The cell has one defect for about 100 O, and a uniform background cancels any charge. Its O are matched to the perfect film's by the least movement, which also names any vacant site, and a distance from the defect is from the nearest of that site and its H. r²SCAN and LAK are meta-GGAs, and HSE06 is a screened hybrid. A shift is a core electron's binding energy, as XPS sees it, less its element's mean in the perfect cell. An initial-state shift has no hole, and is that of the depth of r²SCAN's 1s level, for the metals too. A shift with the hole comes from the cost in total energy of taking an electron from one atom's O 1s, In 3d, Ga 2p or Zn 2p shell and out of the cell, while the valence electrons relax, without spin, and the atoms and the other core electrons are held. That cost less the 1s level's depth is set against its mean over eight O, or two atoms of that metal, drawn at random from the perfect cell, and the difference is added to the initial-state shift. A defect's cell is aligned with the perfect one on the levels of the half of the atoms that lie furthest from the defect. The atoms described are any hydroxyl's O, the nearest metal to any H on metal and, where electrons are trapped, the nearby metal or pair of metals whose spheres gain most s electrons in r²SCAN. Beside an H, those must also match the metals that hold the electrons in our DFT code. If that leaves no O or no metal, the most changed one is added, which is that within 4 Å whose 1s level the defect moves most, up or down. In, Ga and Zn count as bonded to O within 2.65, 2.35 and 2.5 Å, and to H within 2.45, 2.2 and 2.25, and H to O within 1.3. An initial-state shift can have the wrong sign beside a defect: in our first 450 or so defects, r²SCAN's hole added 0.4 to 1.0 eV at a hydroxyl, and took 0.3 to 1.0 eV from a metal with trapped electrons, 0.2 ± 0.1 from a hydride's metal and 0.1 ± 0.2 from an O beside a vacancy. Beside a charged defect that was alone, with no free carriers, the shifts would be roughly 0.2 eV higher for each positive charge and lower for each negative one, which can be 100% of them, and that isn't added. The few drawn atoms leave the zero of the shifts with a hole unsure by about 0.04 eV, or 8% of a shift of 0.5 eV. In five defects' cells, a cutoff of 600 eV or four k-points moved r²SCAN's shifts by at most 0.01 eV, or 2% of their mean size. Between gases, such shifts were within about 5% of those of PySCF with all electrons, though each metal had only two or three gases. No larger cell was tried, and no second code has repeated a film. Against hydroxyls' measured O 1s shifts in eight crystalline hydroxides and oxyhydroxides, r²SCAN's were 14% (0.16 eV) off on average, mostly too small, which passes our bar of 25%. LAK's and HSE06's were 12% off. In amorphous InGaZnO₄, ZnGa₂O₄ and ZnAl₂O₄, seven separations of O 1s from a metal's line, less the same in that metal's own oxide, were 92% (0.23 eV) off in r²SCAN, which misses that bar, though the sources themselves scatter by 0.1 to 0.3 eV. The shifts of metal–metal bonds in GaSe and InSe had the right sign and were 33% too small, but are too few for a test. No shift at a vacancy or a hydride was checked."], "members": [{"member": "cell 1, site 110, from a later search, Ga 29 (4 O)", "note": "Its form leaves a lasting rearrangement of the film.", "r²SCAN": 0.32, "LAK": 0.31, "HSE06": 0.31}, {"member": "cell 1, site 128, Ga 27 (4 O)", "note": "Its form lies over another that a wider search found at its site.", "r²SCAN": 0.49, "HSE06": 0.48}, {"member": "cell 2, site 117, Ga 27 (5 O)", "r²SCAN": 0.63, "LAK": 0.67, "HSE06": 0.69}, {"member": "cell 2, site 87, Ga 34 (4 O)", "r²SCAN": 0.17, "LAK": 0.15, "HSE06": 0.19}, {"member": "cell 3, site 156, Ga 31 (4 O)", "note": "Its form relaxes to another structure in HSE06.", "r²SCAN": 0.35, "HSE06": 0.36}, {"member": "cell 4, site 93, Ga 26 (4 O)", "r²SCAN": 0.25, "LAK": 0.26, "HSE06": 0.26}, {"member": "cell 5, site 109, Ga 26 (4 O)", "r²SCAN": -0.01, "LAK": -0.01, "HSE06": -0.02}, {"member": "cell 5, site 98, Ga 46 (4 O)", "LAK": 0.5}, {"member": "cell 6, site 143, Ga 40 (4 O)", "r²SCAN": 0.17, "LAK": 0.18, "HSE06": 0.2}, {"member": "cell 6, site 159, Ga 34 (4 O)", "r²SCAN": 0.07, "LAK": 0.09, "HSE06": 0.09}, {"r²SCAN": -0.03, "LAK": -0.04, "HSE06": -0.03}, {"member": "cell 8, site 75, Ga 25 (4 O)", "r²SCAN": 0.13, "LAK": 0.13, "HSE06": 0.15}, {"member": "cell 8, site 78, Ga 30 (4 O)", "note": "Its form lies over another that a wider search found at its site.", "r²SCAN": 0.57, "LAK": 0.62, "HSE06": 0.6}]}, {"quantity": "the Ga 2p shift of the nearest metal to an H on metal at charge −1, with the hole, in eV", "methods_and_checks": ["Plane-wave PAW DFT in VASP 6.6.1, with the potentials In_d, Ga_d_GW, Zn, O and H, at 450 eV, in a periodic amorphous cell of about 72 metal atoms, made self-consistent at the one k-point (¼, ¼, ¼). Each run begins with a rough one in PBEsol, which in a charged cell gives a BRMIX warning, as it starts from neutral atoms. Every run is a single point at a structure that r²SCAN relaxed in our DFT code, in a cell that a learned potential had quenched. A defect's structure is a minimum from a search about one site. It needn't be the lowest there, nor its charge the stable one. The cell has one defect for about 100 O, and a uniform background cancels any charge. Its O are matched to the perfect film's by the least movement, which also names any vacant site, and a distance from the defect is from the nearest of that site and its H. r²SCAN and LAK are meta-GGAs, and HSE06 is a screened hybrid. A shift is a core electron's binding energy, as XPS sees it, less its element's mean in the perfect cell. An initial-state shift has no hole, and is that of the depth of r²SCAN's 1s level, for the metals too. A shift with the hole comes from the cost in total energy of taking an electron from one atom's O 1s, In 3d, Ga 2p or Zn 2p shell and out of the cell, while the valence electrons relax, without spin, and the atoms and the other core electrons are held. That cost less the 1s level's depth is set against its mean over eight O, or two atoms of that metal, drawn at random from the perfect cell, and the difference is added to the initial-state shift. A defect's cell is aligned with the perfect one on the levels of the half of the atoms that lie furthest from the defect. The atoms described are any hydroxyl's O, the nearest metal to any H on metal and, where electrons are trapped, the nearby metal or pair of metals whose spheres gain most s electrons in r²SCAN. Beside an H, those must also match the metals that hold the electrons in our DFT code. If that leaves no O or no metal, the most changed one is added, which is that within 4 Å whose 1s level the defect moves most, up or down. In, Ga and Zn count as bonded to O within 2.65, 2.35 and 2.5 Å, and to H within 2.45, 2.2 and 2.25, and H to O within 1.3. An initial-state shift can have the wrong sign beside a defect: in our first 450 or so defects, r²SCAN's hole added 0.4 to 1.0 eV at a hydroxyl, and took 0.3 to 1.0 eV from a metal with trapped electrons, 0.2 ± 0.1 from a hydride's metal and 0.1 ± 0.2 from an O beside a vacancy. Beside a charged defect that was alone, with no free carriers, the shifts would be roughly 0.2 eV higher for each positive charge and lower for each negative one, which can be 100% of them, and that isn't added. The few drawn atoms leave the zero of the shifts with a hole unsure by about 0.04 eV, or 8% of a shift of 0.5 eV. In five defects' cells, a cutoff of 600 eV or four k-points moved r²SCAN's shifts by at most 0.01 eV, or 2% of their mean size. Between gases, such shifts were within about 5% of those of PySCF with all electrons, though each metal had only two or three gases. No larger cell was tried, and no second code has repeated a film. Against hydroxyls' measured O 1s shifts in eight crystalline hydroxides and oxyhydroxides, r²SCAN's were 14% (0.16 eV) off on average, mostly too small, which passes our bar of 25%. LAK's and HSE06's were 12% off. In amorphous InGaZnO₄, ZnGa₂O₄ and ZnAl₂O₄, seven separations of O 1s from a metal's line, less the same in that metal's own oxide, were 92% (0.23 eV) off in r²SCAN, which misses that bar, though the sources themselves scatter by 0.1 to 0.3 eV. The shifts of metal–metal bonds in GaSe and InSe had the right sign and were 33% too small, but are too few for a test. No shift at a vacancy or a hydride was checked."], "members": [{"member": "cell 1, site 125, Ga 27 (3 O and 1 H)", "note": "Its form is of a sort that usually isn't the lowest at this charge.", "r²SCAN": -0.56, "LAK": -0.59, "HSE06": -0.64}, {"member": "cell 2, site 117, Ga 28 (3 O and 1 H)", "note": "Its form is of a sort that usually isn't the lowest at this charge.", "r²SCAN": -0.01, "LAK": -0.02, "HSE06": 0.0}, {"member": "cell 2, site 87, Ga 37 (4 O and 1 H)", "note": "Its form is of a sort that usually isn't the lowest at this charge.", "r²SCAN": 0.1, "LAK": 0.1, "HSE06": 0.07}, {"member": "cell 5, site 109, Ga 43 (3 O and 1 H)", "note": "Its form is of a sort that usually isn't the lowest at this charge.", "r²SCAN": 0.16, "LAK": 0.18, "HSE06": 0.14}, {"member": "cell 5, site 151, Ga 25 (4 O and 1 H)", "note": "Its form is of a sort that usually isn't the lowest at this charge.", "r²SCAN": -0.14, "LAK": -0.11, "HSE06": -0.16}, {"member": "cell 5, site 98, Ga 32 (4 O and 1 H)", "note": "Its form is of a sort that usually isn't the lowest at this charge.", "r²SCAN": -0.25, "LAK": -0.22, "HSE06": -0.3}, {"member": "cell 6, site 159, Ga 43 (3 O and 1 H)", "note": "Its form is of a sort that usually isn't the lowest at this charge.", "r²SCAN": -0.13, "LAK": -0.11, "HSE06": -0.14}, {"member": "cell 6, site 162, Ga 31 (3 O and 1 H)", "note": "Its form is of a sort that usually isn't the lowest at this charge.", "r²SCAN": -0.04, "LAK": -0.05, "HSE06": -0.04}, {"member": "cell 6, site 94, Ga 35 (4 O and 1 H)", "note": "Its form is of a sort that usually isn't the lowest at this charge.", "r²SCAN": -0.09, "LAK": -0.01, "HSE06": -0.11}, {"member": "cell 8, site 141, Ga 33 (4 O and 1 H)", "note": "Its form is of a sort that usually isn't the lowest at this charge.", "r²SCAN": -0.61, "LAK": -0.56, "HSE06": -0.64}], "agreement": {"margin": 0.05, "all methods": {"on_each_member's_sign": {"agree": 7, "disagree": 0, "too_close_to_tell": 3}, "on_each_pair's_order": {"agree": 38, "disagree": 0, "too_close_to_tell": 7}}, "LAK against r²SCAN": {"on_each_member's_sign": {"agree": 7, "disagree": 0, "too_close_to_tell": 3}, "on_each_pair's_order": {"agree": 38, "disagree": 0, "too_close_to_tell": 7}, "mean_difference": 0.018, "mean_absolute_difference_as_percent_of_the_mean_size": 13.4, "mean_absolute_difference_in_changes_between_members_as_percent_of_their_mean_size": 13.0}, "HSE06 against r²SCAN": {"on_each_member's_sign": {"agree": 8, "disagree": 0, "too_close_to_tell": 2}, "on_each_pair's_order": {"agree": 39, "disagree": 0, "too_close_to_tell": 6}, "mean_difference": -0.025, "mean_absolute_difference_as_percent_of_the_mean_size": 12.9, "mean_absolute_difference_in_changes_between_members_as_percent_of_their_mean_size": 9.9}}}, {"quantity": "the Zn 2p shift of the most changed metal within 4 Å at charge +1, with the hole, in eV", "methods_and_checks": ["Plane-wave PAW DFT in VASP 6.6.1, with the potentials In_d, Ga_d_GW, Zn, O and H, at 450 eV, in a periodic amorphous cell of about 72 metal atoms, made self-consistent at the one k-point (¼, ¼, ¼). Each run begins with a rough one in PBEsol, which in a charged cell gives a BRMIX warning, as it starts from neutral atoms. Every run is a single point at a structure that r²SCAN relaxed in our DFT code, in a cell that a learned potential had quenched. A defect's structure is a minimum from a search about one site. It needn't be the lowest there, nor its charge the stable one. The cell has one defect for about 100 O, and a uniform background cancels any charge. Its O are matched to the perfect film's by the least movement, which also names any vacant site, and a distance from the defect is from the nearest of that site and its H. r²SCAN and LAK are meta-GGAs, and HSE06 is a screened hybrid. A shift is a core electron's binding energy, as XPS sees it, less its element's mean in the perfect cell. An initial-state shift has no hole, and is that of the depth of r²SCAN's 1s level, for the metals too. A shift with the hole comes from the cost in total energy of taking an electron from one atom's O 1s, In 3d, Ga 2p or Zn 2p shell and out of the cell, while the valence electrons relax, without spin, and the atoms and the other core electrons are held. That cost less the 1s level's depth is set against its mean over eight O, or two atoms of that metal, drawn at random from the perfect cell, and the difference is added to the initial-state shift. A defect's cell is aligned with the perfect one on the levels of the half of the atoms that lie furthest from the defect. The atoms described are any hydroxyl's O, the nearest metal to any H on metal and, where electrons are trapped, the nearby metal or pair of metals whose spheres gain most s electrons in r²SCAN. Beside an H, those must also match the metals that hold the electrons in our DFT code. If that leaves no O or no metal, the most changed one is added, which is that within 4 Å whose 1s level the defect moves most, up or down. In, Ga and Zn count as bonded to O within 2.65, 2.35 and 2.5 Å, and to H within 2.45, 2.2 and 2.25, and H to O within 1.3. An initial-state shift can have the wrong sign beside a defect: in our first 450 or so defects, r²SCAN's hole added 0.4 to 1.0 eV at a hydroxyl, and took 0.3 to 1.0 eV from a metal with trapped electrons, 0.2 ± 0.1 from a hydride's metal and 0.1 ± 0.2 from an O beside a vacancy. Beside a charged defect that was alone, with no free carriers, the shifts would be roughly 0.2 eV higher for each positive charge and lower for each negative one, which can be 100% of them, and that isn't added. The few drawn atoms leave the zero of the shifts with a hole unsure by about 0.04 eV, or 8% of a shift of 0.5 eV. In five defects' cells, a cutoff of 600 eV or four k-points moved r²SCAN's shifts by at most 0.01 eV, or 2% of their mean size. Between gases, such shifts were within about 5% of those of PySCF with all electrons, though each metal had only two or three gases. No larger cell was tried, and no second code has repeated a film. Against hydroxyls' measured O 1s shifts in eight crystalline hydroxides and oxyhydroxides, r²SCAN's were 14% (0.16 eV) off on average, mostly too small, which passes our bar of 25%. LAK's and HSE06's were 12% off. In amorphous InGaZnO₄, ZnGa₂O₄ and ZnAl₂O₄, seven separations of O 1s from a metal's line, less the same in that metal's own oxide, were 92% (0.23 eV) off in r²SCAN, which misses that bar, though the sources themselves scatter by 0.1 to 0.3 eV. The shifts of metal–metal bonds in GaSe and InSe had the right sign and were 33% too small, but are too few for a test. No shift at a vacancy or a hydride was checked."], "members": [{"member": "cell 1, site 125, Zn 50 (4 O)", "LAK": 0.37, "HSE06": 0.32}, {"member": "cell 2, site 101, Zn 51 (4 O)", "r²SCAN": 0.43, "LAK": 0.42}, {"member": "cell 2, site 98, Zn 59 (4 O)", "r²SCAN": 0.63, "LAK": 0.64, "HSE06": 0.67}, {"member": "cell 3, site 140, Zn 57 (4 O)", "note": "Its form lies over another that a wider search found at its site.", "r²SCAN": -0.06, "LAK": -0.05, "HSE06": -0.1}, {"member": "cell 3, site 140, from a later search, Zn 57 (4 O)", "note": "Its form leaves a lasting rearrangement of the film.", "r²SCAN": -0.16, "LAK": -0.15, "HSE06": -0.22}, {"member": "cell 3, site 144, Zn 54 (4 O)", "r²SCAN": 0.57, "LAK": 0.57, "HSE06": 0.6}, {"member": "cell 3, site 79, Zn 56 (4 O)", "note": "Its form leaves a lasting rearrangement of the film.", "r²SCAN": 0.14, "LAK": 0.13, "HSE06": 0.12}, {"member": "cell 4, site 157, Zn 52 (4 O)", "r²SCAN": 0.38, "LAK": 0.43, "HSE06": 0.42}, {"member": "cell 4, site 95, Zn 56 (4 O)", "r²SCAN": 0.14, "LAK": 0.18, "HSE06": 0.16}, {"member": "cell 5, site 92, Zn 60 (4 O)", "note": "Its form leaves a lasting rearrangement of the film.", "r²SCAN": 0.29, "LAK": 0.28, "HSE06": 0.3}, {"member": "cell 6, site 162, Zn 57 (3 O)", "r²SCAN": 1.02, "LAK": 0.96, "HSE06": 1.08}, {"member": "cell 7, site 102, Zn 69 (4 O)", "r²SCAN": 0.0, "LAK": -0.01, "HSE06": -0.03}, {"member": "cell 7, site 77, Zn 50 (3 O)", "r²SCAN": 0.66, "LAK": 0.7, "HSE06": 0.65}, {"member": "cell 8, site 117, Zn 59 (3 O)", "note": "Its form lies over another that a wider search found at its site.", "r²SCAN": 0.37, "HSE06": 0.4}, {"member": "cell 8, site 117, from a later search, Zn 65 (4 O)", "note": "Its form leaves a lasting rearrangement of the film.", "r²SCAN": 0.16, "LAK": 0.19, "HSE06": 0.18}, {"member": "cell 8, site 141, Zn 59 (3 O)", "note": "Its form lies over another that a wider search found at its site.", "r²SCAN": 0.35, "LAK": 0.31}]}, {"quantity": "the Ga 2p shift of a metal with a share of the trapped electrons at charge −1 (with two electrons trapped on metals), with the hole, in eV", "methods_and_checks": ["Plane-wave PAW DFT in VASP 6.6.1, with the potentials In_d, Ga_d_GW, Zn, O and H, at 450 eV, in a periodic amorphous cell of about 72 metal atoms, made self-consistent at the one k-point (¼, ¼, ¼). Each run begins with a rough one in PBEsol, which in a charged cell gives a BRMIX warning, as it starts from neutral atoms. Every run is a single point at a structure that r²SCAN relaxed in our DFT code, in a cell that a learned potential had quenched. A defect's structure is a minimum from a search about one site. It needn't be the lowest there, nor its charge the stable one. The cell has one defect for about 100 O, and a uniform background cancels any charge. Its O are matched to the perfect film's by the least movement, which also names any vacant site, and a distance from the defect is from the nearest of that site and its H. r²SCAN and LAK are meta-GGAs, and HSE06 is a screened hybrid. A shift is a core electron's binding energy, as XPS sees it, less its element's mean in the perfect cell. An initial-state shift has no hole, and is that of the depth of r²SCAN's 1s level, for the metals too. A shift with the hole comes from the cost in total energy of taking an electron from one atom's O 1s, In 3d, Ga 2p or Zn 2p shell and out of the cell, while the valence electrons relax, without spin, and the atoms and the other core electrons are held. That cost less the 1s level's depth is set against its mean over eight O, or two atoms of that metal, drawn at random from the perfect cell, and the difference is added to the initial-state shift. A defect's cell is aligned with the perfect one on the levels of the half of the atoms that lie furthest from the defect. The atoms described are any hydroxyl's O, the nearest metal to any H on metal and, where electrons are trapped, the nearby metal or pair of metals whose spheres gain most s electrons in r²SCAN. Beside an H, those must also match the metals that hold the electrons in our DFT code. If that leaves no O or no metal, the most changed one is added, which is that within 4 Å whose 1s level the defect moves most, up or down. In, Ga and Zn count as bonded to O within 2.65, 2.35 and 2.5 Å, and to H within 2.45, 2.2 and 2.25, and H to O within 1.3. An initial-state shift can have the wrong sign beside a defect: in our first 450 or so defects, r²SCAN's hole added 0.4 to 1.0 eV at a hydroxyl, and took 0.3 to 1.0 eV from a metal with trapped electrons, 0.2 ± 0.1 from a hydride's metal and 0.1 ± 0.2 from an O beside a vacancy. Beside a charged defect that was alone, with no free carriers, the shifts would be roughly 0.2 eV higher for each positive charge and lower for each negative one, which can be 100% of them, and that isn't added. The few drawn atoms leave the zero of the shifts with a hole unsure by about 0.04 eV, or 8% of a shift of 0.5 eV. In five defects' cells, a cutoff of 600 eV or four k-points moved r²SCAN's shifts by at most 0.01 eV, or 2% of their mean size. Between gases, such shifts were within about 5% of those of PySCF with all electrons, though each metal had only two or three gases. No larger cell was tried, and no second code has repeated a film. Against hydroxyls' measured O 1s shifts in eight crystalline hydroxides and oxyhydroxides, r²SCAN's were 14% (0.16 eV) off on average, mostly too small, which passes our bar of 25%. LAK's and HSE06's were 12% off. In amorphous InGaZnO₄, ZnGa₂O₄ and ZnAl₂O₄, seven separations of O 1s from a metal's line, less the same in that metal's own oxide, were 92% (0.23 eV) off in r²SCAN, which misses that bar, though the sources themselves scatter by 0.1 to 0.3 eV. The shifts of metal–metal bonds in GaSe and InSe had the right sign and were 33% too small, but are too few for a test. No shift at a vacancy or a hydride was checked."], "members": [{"member": "cell 3, site 140, Ga 34 (3 O)", "note": "Its form leaves a lasting rearrangement of the film. Its form is of a sort that in HSE06 is almost never as stable as charge +1, except in Ga-rich films with no In.", "r²SCAN": -0.25, "LAK": -0.3, "HSE06": -0.29}, {"member": "cell 3, site 140, Ga 40 (3 O)", "note": "Its form leaves a lasting rearrangement of the film. Its form is of a sort that in HSE06 is almost never as stable as charge +1, except in Ga-rich films with no In.", "r²SCAN": -0.19, "LAK": -0.22, "HSE06": -0.23}, {"member": "cell 4, site 124, Ga 24 (3 O)", "note": "Its form leaves a lasting rearrangement of the film. Its form is of a sort that in HSE06 is almost never as stable as charge +1, except in Ga-rich films with no In.", "r²SCAN": -0.58, "LAK": -0.61, "HSE06": -0.61}, {"member": "cell 4, site 93, Ga 37 (3 O)", "note": "Its form leaves a lasting rearrangement of the film. Its form is of a sort that in HSE06 is almost never as stable as charge +1, except in Ga-rich films with no In.", "r²SCAN": -0.32, "LAK": -0.32, "HSE06": -0.37}, {"member": "cell 5, site 92, Ga 34 (3 O)", "note": "Its form is of a sort that in HSE06 is almost never as stable as charge +1, except in Ga-rich films with no In.", "r²SCAN": -0.13, "LAK": -0.14, "HSE06": -0.16}, {"member": "cell 5, site 98, Ga 46 (3 O)", "note": "Its form leaves a lasting rearrangement of the film. Its form is of a sort that in HSE06 is almost never as stable as charge +1, except in Ga-rich films with no In.", "r²SCAN": -0.26, "LAK": -0.3, "HSE06": -0.29}, {"member": "cell 6, site 162, from a search of the whole cell, Ga 31 (3 O)", "note": "Its form leaves a lasting rearrangement of the film. Its form is of a sort that in HSE06 is almost never as stable as charge +1, except in Ga-rich films with no In.", "r²SCAN": -0.43, "LAK": -0.43}, {"member": "cell 6, site 94, Ga 30 (3 O)", "note": "Its form is of a sort that in HSE06 is almost never as stable as charge +1, except in Ga-rich films with no In.", "r²SCAN": -0.41, "LAK": -0.37, "HSE06": -0.45}, {"member": "cell 8, site 117, Ga 36 (3 O)", "note": "Its form leaves a lasting rearrangement of the film. Its form is of a sort that in HSE06 is almost never as stable as charge +1, except in Ga-rich films with no In.", "LAK": -0.77, "HSE06": -0.77}, {"member": "cell 8, site 141, Ga 39 (3 O)", "note": "Its form leaves a lasting rearrangement of the film. Its form is of a sort that in HSE06 is almost never as stable as charge +1, except in Ga-rich films with no In.", "r²SCAN": -0.25, "LAK": -0.25, "HSE06": -0.27}, {"member": "cell 8, site 75, Ga 28 (3 O)", "note": "Its form leaves a lasting rearrangement of the film. Its form is of a sort that in HSE06 is almost never as stable as charge +1, except in Ga-rich films with no In.", "r²SCAN": -0.42, "LAK": -0.43}]}, {"quantity": "the In 3d shift of the nearest metal to an H on metal at charge −1, with the hole, in eV", "methods_and_checks": ["Plane-wave PAW DFT in VASP 6.6.1, with the potentials In_d, Ga_d_GW, Zn, O and H, at 450 eV, in a periodic amorphous cell of about 72 metal atoms, made self-consistent at the one k-point (¼, ¼, ¼). Each run begins with a rough one in PBEsol, which in a charged cell gives a BRMIX warning, as it starts from neutral atoms. Every run is a single point at a structure that r²SCAN relaxed in our DFT code, in a cell that a learned potential had quenched. A defect's structure is a minimum from a search about one site. It needn't be the lowest there, nor its charge the stable one. The cell has one defect for about 100 O, and a uniform background cancels any charge. Its O are matched to the perfect film's by the least movement, which also names any vacant site, and a distance from the defect is from the nearest of that site and its H. r²SCAN and LAK are meta-GGAs, and HSE06 is a screened hybrid. A shift is a core electron's binding energy, as XPS sees it, less its element's mean in the perfect cell. An initial-state shift has no hole, and is that of the depth of r²SCAN's 1s level, for the metals too. A shift with the hole comes from the cost in total energy of taking an electron from one atom's O 1s, In 3d, Ga 2p or Zn 2p shell and out of the cell, while the valence electrons relax, without spin, and the atoms and the other core electrons are held. That cost less the 1s level's depth is set against its mean over eight O, or two atoms of that metal, drawn at random from the perfect cell, and the difference is added to the initial-state shift. A defect's cell is aligned with the perfect one on the levels of the half of the atoms that lie furthest from the defect. The atoms described are any hydroxyl's O, the nearest metal to any H on metal and, where electrons are trapped, the nearby metal or pair of metals whose spheres gain most s electrons in r²SCAN. Beside an H, those must also match the metals that hold the electrons in our DFT code. If that leaves no O or no metal, the most changed one is added, which is that within 4 Å whose 1s level the defect moves most, up or down. In, Ga and Zn count as bonded to O within 2.65, 2.35 and 2.5 Å, and to H within 2.45, 2.2 and 2.25, and H to O within 1.3. An initial-state shift can have the wrong sign beside a defect: in our first 450 or so defects, r²SCAN's hole added 0.4 to 1.0 eV at a hydroxyl, and took 0.3 to 1.0 eV from a metal with trapped electrons, 0.2 ± 0.1 from a hydride's metal and 0.1 ± 0.2 from an O beside a vacancy. Beside a charged defect that was alone, with no free carriers, the shifts would be roughly 0.2 eV higher for each positive charge and lower for each negative one, which can be 100% of them, and that isn't added. The few drawn atoms leave the zero of the shifts with a hole unsure by about 0.04 eV, or 8% of a shift of 0.5 eV. In five defects' cells, a cutoff of 600 eV or four k-points moved r²SCAN's shifts by at most 0.01 eV, or 2% of their mean size. Between gases, such shifts were within about 5% of those of PySCF with all electrons, though each metal had only two or three gases. No larger cell was tried, and no second code has repeated a film. Against hydroxyls' measured O 1s shifts in eight crystalline hydroxides and oxyhydroxides, r²SCAN's were 14% (0.16 eV) off on average, mostly too small, which passes our bar of 25%. LAK's and HSE06's were 12% off. In amorphous InGaZnO₄, ZnGa₂O₄ and ZnAl₂O₄, seven separations of O 1s from a metal's line, less the same in that metal's own oxide, were 92% (0.23 eV) off in r²SCAN, which misses that bar, though the sources themselves scatter by 0.1 to 0.3 eV. The shifts of metal–metal bonds in GaSe and InSe had the right sign and were 33% too small, but are too few for a test. No shift at a vacancy or a hydride was checked."], "members": [{"member": "cell 3, site 144, In 19 (4 O and 1 H)", "note": "Its form is of a sort that usually isn't the lowest at this charge.", "r²SCAN": 0.42, "LAK": 0.41}, {"member": "cell 3, site 79, In 1 (5 O and 1 H)", "note": "Its form leaves a lasting rearrangement of the film. Its form is of a sort that usually isn't the lowest at this charge.", "r²SCAN": 0.05, "LAK": 0.06, "HSE06": 0.08}, {"member": "cell 4, site 95, In 10 (4 O and 1 H)", "note": "Its form is of a sort that usually isn't the lowest at this charge.", "r²SCAN": -0.23, "LAK": -0.23, "HSE06": -0.24}, {"member": "cell 5, site 92, In 14 (5 O and 1 H)", "note": "Its form is of a sort that usually isn't the lowest at this charge.", "r²SCAN": -0.42, "LAK": -0.45}, {"note": "Its form leaves a lasting rearrangement of the film. Its form is of a sort that usually isn't the lowest at this charge."}, {"member": "cell 7, site 163, In 3 (5 O and 1 H)", "note": "Its form is of a sort that usually isn't the lowest at this charge.", "r²SCAN": -0.29, "LAK": -0.26, "HSE06": -0.32}, {"member": "cell 7, site 77, In 6 (4 O and 1 H)", "note": "Its form leaves a lasting rearrangement of the film. Its form is of a sort that usually isn't the lowest at this charge.", "r²SCAN": -0.56, "LAK": -0.56, "HSE06": -0.59}, {"member": "cell 8, site 117, In 9 (4 O and 1 H)", "note": "Its form is of a sort that usually isn't the lowest at this charge.", "r²SCAN": -0.43, "LAK": -0.43, "HSE06": -0.44}, {"member": "cell 8, site 75, In 17 (5 O and 1 H)", "note": "Its form is of a sort that usually isn't the lowest at this charge.", "r²SCAN": -0.12, "LAK": -0.08, "HSE06": -0.16}, {"member": "cell 8, site 78, In 6 (5 O and 1 H)", "note": "Its form is of a sort that usually isn't the lowest at this charge.", "r²SCAN": -0.59, "LAK": -0.58, "HSE06": -0.64}]}, {"quantity": "the Zn 2p shift of a metal with a share of the trapped electrons at charge −1 (with two electrons trapped on metals), with the hole, in eV", "methods_and_checks": ["Plane-wave PAW DFT in VASP 6.6.1, with the potentials In_d, Ga_d_GW, Zn, O and H, at 450 eV, in a periodic amorphous cell of about 72 metal atoms, made self-consistent at the one k-point (¼, ¼, ¼). Each run begins with a rough one in PBEsol, which in a charged cell gives a BRMIX warning, as it starts from neutral atoms. Every run is a single point at a structure that r²SCAN relaxed in our DFT code, in a cell that a learned potential had quenched. A defect's structure is a minimum from a search about one site. It needn't be the lowest there, nor its charge the stable one. The cell has one defect for about 100 O, and a uniform background cancels any charge. Its O are matched to the perfect film's by the least movement, which also names any vacant site, and a distance from the defect is from the nearest of that site and its H. r²SCAN and LAK are meta-GGAs, and HSE06 is a screened hybrid. A shift is a core electron's binding energy, as XPS sees it, less its element's mean in the perfect cell. An initial-state shift has no hole, and is that of the depth of r²SCAN's 1s level, for the metals too. A shift with the hole comes from the cost in total energy of taking an electron from one atom's O 1s, In 3d, Ga 2p or Zn 2p shell and out of the cell, while the valence electrons relax, without spin, and the atoms and the other core electrons are held. That cost less the 1s level's depth is set against its mean over eight O, or two atoms of that metal, drawn at random from the perfect cell, and the difference is added to the initial-state shift. A defect's cell is aligned with the perfect one on the levels of the half of the atoms that lie furthest from the defect. The atoms described are any hydroxyl's O, the nearest metal to any H on metal and, where electrons are trapped, the nearby metal or pair of metals whose spheres gain most s electrons in r²SCAN. Beside an H, those must also match the metals that hold the electrons in our DFT code. If that leaves no O or no metal, the most changed one is added, which is that within 4 Å whose 1s level the defect moves most, up or down. In, Ga and Zn count as bonded to O within 2.65, 2.35 and 2.5 Å, and to H within 2.45, 2.2 and 2.25, and H to O within 1.3. An initial-state shift can have the wrong sign beside a defect: in our first 450 or so defects, r²SCAN's hole added 0.4 to 1.0 eV at a hydroxyl, and took 0.3 to 1.0 eV from a metal with trapped electrons, 0.2 ± 0.1 from a hydride's metal and 0.1 ± 0.2 from an O beside a vacancy. Beside a charged defect that was alone, with no free carriers, the shifts would be roughly 0.2 eV higher for each positive charge and lower for each negative one, which can be 100% of them, and that isn't added. The few drawn atoms leave the zero of the shifts with a hole unsure by about 0.04 eV, or 8% of a shift of 0.5 eV. In five defects' cells, a cutoff of 600 eV or four k-points moved r²SCAN's shifts by at most 0.01 eV, or 2% of their mean size. Between gases, such shifts were within about 5% of those of PySCF with all electrons, though each metal had only two or three gases. No larger cell was tried, and no second code has repeated a film. Against hydroxyls' measured O 1s shifts in eight crystalline hydroxides and oxyhydroxides, r²SCAN's were 14% (0.16 eV) off on average, mostly too small, which passes our bar of 25%. LAK's and HSE06's were 12% off. In amorphous InGaZnO₄, ZnGa₂O₄ and ZnAl₂O₄, seven separations of O 1s from a metal's line, less the same in that metal's own oxide, were 92% (0.23 eV) off in r²SCAN, which misses that bar, though the sources themselves scatter by 0.1 to 0.3 eV. The shifts of metal–metal bonds in GaSe and InSe had the right sign and were 33% too small, but are too few for a test. No shift at a vacancy or a hydride was checked."], "members": [{"member": "cell 4, site 157, Zn 68 (3 O)", "note": "Its form is shallow in r²SCAN, and may ionise in a larger cell. Its form leaves a lasting rearrangement of the film. Its form is of a sort that in HSE06 is almost never as stable as charge +1, except in Ga-rich films with no In.", "r²SCAN": -0.19, "LAK": -0.21, "HSE06": -0.25}, {"member": "cell 6, site 159, Zn 54 (3 O)", "note": "Its form leaves a lasting rearrangement of the film. Its form is of a sort that in HSE06 is almost never as stable as charge +1, except in Ga-rich films with no In.", "r²SCAN": 0.05, "LAK": 0.01, "HSE06": 0.01}, {"member": "cell 6, site 162, from a search of the whole cell, Zn 53 (3 O)", "note": "Its form leaves a lasting rearrangement of the film. Its form is of a sort that in HSE06 is almost never as stable as charge +1, except in Ga-rich films with no In.", "r²SCAN": 0.31, "LAK": 0.3, "HSE06": 0.24}, {"member": "cell 6, site 94, Zn 50 (3 O)", "note": "Its form is of a sort that in HSE06 is almost never as stable as charge +1, except in Ga-rich films with no In.", "r²SCAN": -0.02, "LAK": -0.07, "HSE06": -0.09}, {"member": "cell 8, site 141, Zn 68 (2 O)", "note": "Its form leaves a lasting rearrangement of the film. Its form is of a sort that in HSE06 is almost never as stable as charge +1, except in Ga-rich films with no In.", "r²SCAN": 0.64, "LAK": 0.61, "HSE06": 0.63}], "agreement": {"margin": 0.05, "all methods": {"on_each_member's_sign": {"agree": 3, "disagree": 0, "too_close_to_tell": 2}, "on_each_pair's_order": {"agree": 10, "disagree": 0}}, "LAK against r²SCAN": {"on_each_member's_sign": {"agree": 3, "disagree": 0, "too_close_to_tell": 2}, "on_each_pair's_order": {"agree": 10, "disagree": 0}, "mean_difference": -0.03, "mean_absolute_difference_as_percent_of_the_mean_size": 12.4, "mean_absolute_difference_in_changes_between_members_as_percent_of_their_mean_size": 5.0}, "HSE06 against r²SCAN": {"on_each_member's_sign": {"agree": 3, "disagree": 0, "too_close_to_tell": 2}, "on_each_pair's_order": {"agree": 10, "disagree": 0}, "mean_difference": -0.05, "mean_absolute_difference_as_percent_of_the_mean_size": 20.7, "mean_absolute_difference_in_changes_between_members_as_percent_of_their_mean_size": 7.5}}}]}